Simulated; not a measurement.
{"material": "K in Ti at 500 K", "family": "solutes at the grain boundaries of liners, plugs and other chip metals", "design": {"metal": "Ti", "solute": "K", "kelvin": 500}, "subject": "A solute's segregation to high-angle grain boundaries of a metal", "method": "The DFT code: r²SCAN with PAW at 420 eV and Gaussian smearing of 0.2 eV, extrapolated to none, with spin where the host is Co, and a starting spin on solutes that may keep one. One solute lies in a crystal of 96 to 128 atoms, or at one of three high-angle boundaries in a periodic bicrystal of 80 to 112. The learned potential PET-OMat (or PET-MAD, for Ti, and for O and F in Co, Mo and W) picks up to four sites at each, and DFT relaxes them. The boundaries' widths, the harmonic vibrations and the thermal expansion come from such a potential. White and Coghlan's isotherm combines the sites. Each energy is corrected, from DFT's stress, for the strain that the cell would release if the grain could swell or the boundary widen. The boundary's stiffness is the potential's.", "check_against_measurements": {"summary": "No usable free energy of one solute was found measured in any of these metals, so the checks are on others. On fourteen pairs in Cu, Ni, Al, Pt and Nb, the change between two solutes was 0.28 eV off, against 0.46 for predicting no change, and on ten in Fe it was 0.55 against 0.35, mostly since P and S were 1.1 and 0.7 eV too strong, with nearly every large change in the right direction. The measured values were about 0.6 of ours, so the error grows with the strength. Four pairs in hcp metals were checked, which is too few for a verdict. Ca and Y in Mg (−0.37 and −0.25 eV) were near the −0.32 and −0.27 that we derived from single boundaries' profiles (Mouhib 2024, whose own value from the peak is about −0.16, and Robson 2016). Co and Cr in Zr were too strong by 1.2 and 0.5 eV, against tracer diffusion's −0.07 and 0 (Corvalán Moya 2007), and the cause is unchecked. In an as-grown Ru film, which needn't be at equilibrium, one impurity that segregates in our calculation wasn't enriched at the boundaries (Wang and co-workers). Nothing checks the deepest site or the added volume, and the clean boundaries' energies, which the reports print, failed a check against hot metals, by threefold in W and Mo.", "properties": {"free energy of segregation to the boundaries": {"bar": "unchecked", "least_change_taken_as_resolved": "0.7 eV"}}, "failed": {"a clean boundary's energy": "an error in a change of 0.60 in the logarithm, against a bar of 0.30 and 0.50 for predicting no change"}}, "limits": "Three ordered boundaries stand for a polycrystal's. The sites fill independently, so solutes neither attract nor repel one another, beyond their own images 5 to 10 Å away. Whether the solute would dissolve or precipitate isn't tested. A site is set aside if the boundary rebuilds around it and stays so without the solute. In the small cell one grain can slide about 1 Å towards a solute. Such sites are kept, and their number is rough. A solute with no preference comes out near −0.05 eV, since the sites that are counted can make several monolayers. The boundaries in Ti, hcp Co and Au include twins or other boundaries of low energy, since some that are more general rebuild in the potential. r²SCAN in the DFT code gives hcp Co a fault of −75 mJ/m², against a measured 27 (Korner 1983), and magnetises Pd, which is held nonmagnetic here. The causes are unchecked. A solute with spin starts from one state in each cell, and no lower one is sought. In test cells of non-magnetic metals, of which only Cu's had a grain boundary, other starts lowered none by more than 0.13 eV, except Co in Au (0.7 eV). At the twist boundaries of Ti and hcp Co, the k-mesh lacks some of the cell's symmetry along its long axis, which the DFT code may warn of. The effect wasn't measured.", "values": [{"property": "volume that one dissolved atom adds", "value": 12.694, "unit": "Å³"}, {"property": "free energy of segregation to the boundaries", "value": -0.33, "unit": "eV"}, {"property": "segregation energy at the deepest site that was calculated", "value": -0.727, "unit": "eV"}], "free_energy_of_segregation_eV_by_kelvin": {"400": -0.312, "500": -0.33, "600": -0.35, "700": -0.369, "800": -0.387, "900": -0.403}, "report": "Ti is hcp here, with a = 2.935 Å, c = 4.637 Å and a bulk modulus of 118 GPa.\nIn the grain, K (in place of one Ti, 12 neighbours at 3.01–3.05 Å and the next at 4.10) changes the volume by +12.69 Å³, or +73% of one Ti atom's. The learned potential PET-MAD relaxed that cell, and r²SCAN relaxed it further.\nThe energy to move one K from the grain to each site, without vibrations, so that a negative one attracts it. The learned potential PET-MAD picked and first relaxed these sites, and r²SCAN in the DFT code relaxed them further wherever its forces asked for that. A site's number names a place in that clean boundary, and is the same for every solute in this metal. Its count can take in other sites that are nearly alike.\n  Σ13(31-40) tilt, clean 0.84 J/m² at 0 K:\n    -0.45 eV, counted as 2.0 sites/nm² (in place of one Ti, 0.4 Å from site 14, 14 neighbours at 2.75–3.74 Å and the next at 4.09)\n    -0.38 eV, counted as 2.0 sites/nm² (in place of one Ti, 0.4 Å from site 15, 14 neighbours at 2.75–3.78 Å and the next at 4.12)\n    -0.24 eV, counted as 4.1 sites/nm² (in place of one Ti, 0.3 Å from site 16, 12 neighbours at 2.80–3.29 Å and the next at 3.85)\n  (10-11) twin, clean 0.12 J/m² at 0 K:\n    -0.09 eV, counted as 6.4 sites/nm² (in place of one Ti, 0.1 Å from site 1, with like sites only 2.94 Å apart, 13 neighbours at 2.81–3.33 Å and the next at 3.92)\n    -0.07 eV, counted as 6.4 sites/nm² (in place of one Ti, 0.1 Å from site 8, with like sites only 2.88 Å apart, 12 neighbours at 2.91–3.16 Å and the next at 4.02)\n    -0.06 eV, counted as 6.4 sites/nm² (in place of one Ti, 0.1 Å from site 4, with like sites only 2.94 Å apart, 12 neighbours at 2.80–3.26 Å and the next at 3.93)\n  Σ7(0001) twist, clean 0.39 J/m² at 0 K:\n    -0.73 eV, counted as 3.8 sites/nm² (in place of one Ti, with the grains slid, 10 neighbours at 2.73–3.18 Å and the next at 3.93)\n    -0.14 eV, counted as 3.8 sites/nm² (in place of one Ti, 0.1 Å from site 7, with like sites only 2.86 Å apart, 12 neighbours at 3.02–3.08 Å and the next at 4.04)\n    -0.06 eV, counted as 3.8 sites/nm² (in place of one Ti, 0.1 Å from site 7, with like sites only 2.84 Å apart, 12 neighbours at 3.02–3.08 Å and the next at 4.07)\nTo the three boundaries together, at 500 K and a quarter of a monolayer, the free energy of segregation is -0.33 eV. It would be -0.21 without the vibrations and thermal expansion, which are the learned potential's, on the structures that it relaxed.", "cells": [{"cell": "clean grain", "k_mesh": [5, 5, 4], "energy_eV": -240419.26746947475, "stress_GPa": [[-0.0823, -0.0, 0.0], [-0.0, -0.0823, 0.0], [0.0, 0.0, -0.0944]], "total_site_moment_bohr_magnetons": 0.0, "start_made_by": "the ideal lattice", "start_angstrom": {"symbols": ["Ti", "Ti", "Ti", "Ti", "Ti", "Ti", "Ti", "Ti", "Ti", "Ti", "Ti", "Ti", "Ti", "Ti", "Ti", "Ti", "Ti", "Ti", "Ti", "Ti", "Ti", "Ti", "Ti", "Ti", "Ti", "Ti", "Ti", "Ti", "Ti", "Ti", "Ti", "Ti", "Ti", "Ti", "Ti", "Ti", "Ti", "Ti", "Ti", "Ti", "Ti", "Ti", "Ti", "Ti", "Ti", "Ti", "Ti", "Ti", "Ti", "Ti", "Ti", "Ti", "Ti", "Ti", "Ti", "Ti", "Ti", "Ti", "Ti", "Ti", "Ti", "Ti", "Ti", "Ti", "Ti", "Ti", "Ti", "Ti", "Ti", "Ti", "Ti", "Ti", "Ti", "Ti", "Ti", "Ti", "Ti", "Ti", "Ti", "Ti", "Ti", "Ti", "Ti", "Ti", "Ti", "Ti", "Ti", "Ti", "Ti", "Ti", "Ti", "Ti", "Ti", "Ti", "Ti", "Ti"], "cell": [[11.7404, 0.0, 0.0], [-5.8702, 10.167485, 0.0], [0.0, 0.0, 13.9107]], "positions": [[0.0, 0.0, 0.0], [0.0, 1.694581, 2.31845], [0.0, 0.0, 4.6369], [0.0, 1.694581, 6.95535], [0.0, 0.0, 9.2738], [0.0, 1.694581, 11.59225], [-1.46755, 2.541871, 0.0], [-1.46755, 4.236452, 2.31845], [-1.46755, 2.541871, 4.6369], [-1.46755, 4.236452, 6.95535], [-1.46755, 2.541871, 9.2738], [-1.46755, 4.236452, 11.59225], [-2.9351, 5.083742, 0.0], [-2.9351, 6.778323, 2.31845], [-2.9351, 5.083742, 4.6369], [-2.9351, 6.778323, 6.95535], [-2.9351, 5.083742, 9.2738], [-2.9351, 6.778323, 11.59225], [-4.40265, 7.625613, 0.0], [-4.40265, 9.320194, 2.31845], [-4.40265, 7.625613, 4.6369], [-4.40265, 9.320194, 6.95535], [-4.40265, 7.625613, 9.2738], [-4.40265, 9.320194, 11.59225], [2.9351, 0.0, 0.0], [2.9351, 1.694581, 2.31845], [2.9351, 0.0, 4.6369], [2.9351, 1.694581, 6.95535], [2.9351, 0.0, 9.2738], [2.9351, 1.694581, 11.59225], [1.46755, 2.541871, 0.0], [1.46755, 4.236452, 2.31845], [1.46755, 2.541871, 4.6369], [1.46755, 4.236452, 6.95535], [1.46755, 2.541871, 9.2738], [1.46755, 4.236452, 11.59225], [0.0, 5.083742, 0.0], [0.0, 6.778323, 2.31845], [0.0, 5.083742, 4.6369], [0.0, 6.778323, 6.95535], [0.0, 5.083742, 9.2738], [0.0, 6.778323, 11.59225], [-1.46755, 7.625613, 0.0], [-1.46755, 9.320194, 2.31845], [-1.46755, 7.625613, 4.6369], [-1.46755, 9.320194, 6.95535], [-1.46755, 7.625613, 9.2738], [-1.46755, 9.320194, 11.59225], [5.8702, 0.0, 0.0], [5.8702, 1.694581, 2.31845], [5.8702, 0.0, 4.6369], [5.8702, 1.694581, 6.95535], [5.8702, 0.0, 9.2738], [5.8702, 1.694581, 11.59225], [4.40265, 2.541871, 0.0], [4.40265, 4.236452, 2.31845], [4.40265, 2.541871, 4.6369], [4.40265, 4.236452, 6.95535], [4.40265, 2.541871, 9.2738], [4.40265, 4.236452, 11.59225], [2.9351, 5.083742, 0.0], [2.9351, 6.778323, 2.31845], [2.9351, 5.083742, 4.6369], [2.9351, 6.778323, 6.95535], [2.9351, 5.083742, 9.2738], [2.9351, 6.778323, 11.59225], [1.46755, 7.625613, 0.0], [1.46755, 9.320194, 2.31845], [1.46755, 7.625613, 4.6369], [1.46755, 9.320194, 6.95535], [1.46755, 7.625613, 9.2738], [1.46755, 9.320194, 11.59225], [8.8053, 0.0, 0.0], [8.8053, 1.694581, 2.31845], [8.8053, 0.0, 4.6369], [8.8053, 1.694581, 6.95535], [8.8053, 0.0, 9.2738], [8.8053, 1.694581, 11.59225], [7.33775, 2.541871, 0.0], [7.33775, 4.236452, 2.31845], [7.33775, 2.541871, 4.6369], [7.33775, 4.236452, 6.95535], [7.33775, 2.541871, 9.2738], [7.33775, 4.236452, 11.59225], [5.8702, 5.083742, 0.0], [5.8702, 6.778323, 2.31845], [5.8702, 5.083742, 4.6369], [5.8702, 6.778323, 6.95535], [5.8702, 5.083742, 9.2738], [5.8702, 6.778323, 11.59225], [4.40265, 7.625613, 0.0], [4.40265, 9.320194, 2.31845], [4.40265, 7.625613, 4.6369], [4.40265, 9.320194, 6.95535], [4.40265, 7.625613, 9.2738], [4.40265, 9.320194, 11.59225]]}, "relaxed_by_dft_angstrom": {"symbols": ["Ti", "Ti", "Ti", "Ti", "Ti", "Ti", "Ti", "Ti", "Ti", "Ti", "Ti", "Ti", "Ti", "Ti", "Ti", "Ti", "Ti", "Ti", "Ti", "Ti", "Ti", "Ti", "Ti", "Ti", "Ti", "Ti", "Ti", "Ti", "Ti", "Ti", "Ti", "Ti", "Ti", "Ti", "Ti", "Ti", "Ti", "Ti", "Ti", "Ti", "Ti", "Ti", "Ti", "Ti", "Ti", "Ti", "Ti", "Ti", "Ti", "Ti", "Ti", "Ti", "Ti", "Ti", "Ti", "Ti", "Ti", "Ti", "Ti", "Ti", "Ti", "Ti", "Ti", "Ti", "Ti", "Ti", "Ti", "Ti", "Ti", "Ti", "Ti", "Ti", "Ti", "Ti", "Ti", "Ti", "Ti", "Ti", "Ti", "Ti", "Ti", "Ti", "Ti", "Ti", "Ti", "Ti", "Ti", "Ti", "Ti", "Ti", "Ti", "Ti", "Ti", "Ti", "Ti", "Ti"], "cell": [[11.7404, 0.0, 0.0], [-5.8702, 10.167485, 0.0], [0.0, 0.0, 13.9107]], "positions": [[-0.0, -0.0, -0.0], [0.0, 1.694581, 2.31845], [-0.0, -0.0, 4.6369], [0.0, 1.694581, 6.95535], [-0.0, -0.0, 9.2738], [0.0, 1.694581, 11.59225], [-1.46755, 2.541871, -0.0], [-1.46755, 4.236452, 2.31845], [-1.46755, 2.541871, 4.6369], [-1.46755, 4.236452, 6.95535], [-1.46755, 2.541871, 9.2738], [-1.46755, 4.236452, 11.59225], [-2.9351, 5.083742, -0.0], [-2.9351, 6.778323, 2.31845], [-2.9351, 5.083742, 4.6369], [-2.9351, 6.778323, 6.95535], [-2.9351, 5.083742, 9.2738], [-2.9351, 6.778323, 11.59225], [-4.40265, 7.625613, -0.0], [-4.40265, 9.320194, 2.31845], [-4.40265, 7.625613, 4.6369], [-4.40265, 9.320194, 6.95535], [-4.40265, 7.625613, 9.2738], [-4.40265, 9.320194, 11.59225], [2.9351, -0.0, -0.0], [2.9351, 1.694581, 2.31845], [2.9351, -0.0, 4.6369], [2.9351, 1.694581, 6.95535], [2.9351, -0.0, 9.2738], [2.9351, 1.694581, 11.59225], [1.46755, 2.541871, -0.0], [1.46755, 4.236452, 2.31845], [1.46755, 2.541871, 4.6369], [1.46755, 4.236452, 6.95535], [1.46755, 2.541871, 9.2738], [1.46755, 4.236452, 11.59225], [-0.0, 5.083742, -0.0], [-0.0, 6.778323, 2.31845], [-0.0, 5.083742, 4.6369], [-0.0, 6.778323, 6.95535], [-0.0, 5.083742, 9.2738], [-0.0, 6.778323, 11.59225], [-1.46755, 7.625613, -0.0], [-1.46755, 9.320194, 2.31845], [-1.46755, 7.625613, 4.6369], [-1.46755, 9.320194, 6.95535], [-1.46755, 7.625613, 9.2738], [-1.46755, 9.320194, 11.59225], [5.8702, -0.0, -0.0], [5.8702, 1.694581, 2.31845], [5.8702, -0.0, 4.6369], [5.8702, 1.694581, 6.95535], [5.8702, -0.0, 9.2738], [5.8702, 1.694581, 11.59225], [4.40265, 2.541871, -0.0], [4.40265, 4.236452, 2.31845], [4.40265, 2.541871, 4.6369], [4.40265, 4.236452, 6.95535], [4.40265, 2.541871, 9.2738], [4.40265, 4.236452, 11.59225], [2.9351, 5.083742, -0.0], [2.9351, 6.778323, 2.31845], [2.9351, 5.083742, 4.6369], [2.9351, 6.778323, 6.95535], [2.9351, 5.083742, 9.2738], [2.9351, 6.778323, 11.59225], [1.46755, 7.625613, -0.0], [1.46755, 9.320194, 2.31845], [1.46755, 7.625613, 4.6369], [1.46755, 9.320194, 6.95535], [1.46755, 7.625613, 9.2738], [1.46755, 9.320194, 11.59225], [8.8053, -0.0, -0.0], [8.8053, 1.694581, 2.31845], [8.8053, -0.0, 4.6369], [8.8053, 1.694581, 6.95535], [8.8053, -0.0, 9.2738], [8.8053, 1.694581, 11.59225], [7.33775, 2.541871, -0.0], [7.33775, 4.236452, 2.31845], [7.33775, 2.541871, 4.6369], [7.33775, 4.236452, 6.95535], [7.33775, 2.541871, 9.2738], [7.33775, 4.236452, 11.59225], [5.8702, 5.083742, -0.0], [5.8702, 6.778323, 2.31845], [5.8702, 5.083742, 4.6369], [5.8702, 6.778323, 6.95535], [5.8702, 5.083742, 9.2738], [5.8702, 6.778323, 11.59225], [4.40265, 7.625613, -0.0], [4.40265, 9.320194, 2.31845], [4.40265, 7.625613, 4.6369], [4.40265, 9.320194, 6.95535], [4.40265, 7.625613, 9.2738], [4.40265, 9.320194, 11.59225]]}}, {"cell": "grain with one K", "site": "in place of one Ti, 12 neighbours at 3.01–3.05 Å and the next at 4.10", "energy_from_the_grain_eV": 0.0, "k_mesh": [5, 5, 4], "energy_eV": -239452.65869236438, "stress_GPa": [[-0.9621, -0.0, -0.0], [-0.0, -0.9621, -0.0], [-0.0, -0.0, -1.0295]], "total_site_moment_bohr_magnetons": 0.0, "start_made_by": "relaxation in the learned potential PET-MAD", "start_angstrom": {"symbols": ["K", "Ti", "Ti", "Ti", "Ti", "Ti", "Ti", "Ti", "Ti", "Ti", "Ti", "Ti", "Ti", "Ti", "Ti", "Ti", "Ti", "Ti", "Ti", "Ti", "Ti", "Ti", "Ti", "Ti", "Ti", "Ti", "Ti", "Ti", "Ti", "Ti", "Ti", "Ti", "Ti", "Ti", "Ti", "Ti", "Ti", "Ti", "Ti", "Ti", "Ti", "Ti", "Ti", "Ti", "Ti", "Ti", "Ti", "Ti", "Ti", "Ti", "Ti", "Ti", "Ti", "Ti", "Ti", "Ti", "Ti", "Ti", "Ti", "Ti", "Ti", "Ti", "Ti", "Ti", "Ti", "Ti", "Ti", "Ti", "Ti", "Ti", "Ti", "Ti", "Ti", "Ti", "Ti", "Ti", "Ti", "Ti", "Ti", "Ti", "Ti", "Ti", "Ti", "Ti", "Ti", "Ti", "Ti", "Ti", "Ti", "Ti", "Ti", "Ti", "Ti", "Ti", "Ti", "Ti"], "cell": [[11.7404, 0.0, 0.0], [-5.8702, 10.167485, 0.0], [0.0, 0.0, 13.9107]], "positions": [[0.000944, 0.003896, 0.004883], [0.000944, 1.801261, 2.424215], [0.000944, 0.003896, 4.595692], [0.000944, 1.675539, 6.960233], [0.000944, 0.003896, 9.324774], [0.000944, 1.801261, 11.496251], [-1.553146, 2.643647, 0.004883], [-1.483512, 4.243138, 2.337201], [-1.4716, 2.551479, 4.667421], [-1.455299, 4.247405, 6.960233], [-1.4716, 2.551479, 9.253045], [-1.483512, 4.243138, 11.583265], [-2.908405, 5.102506, 0.004883], [-2.940192, 6.766183, 2.337201], [-2.940471, 5.083992, 4.651737], [-2.922391, 6.788483, 6.960233], [-2.940471, 5.083992, 9.268729], [-2.940192, 6.766183, 11.583265], [-4.360209, 7.505623, 0.004883], [-4.312692, 9.272698, 2.424215], [-4.399256, 7.622329, 4.667421], [-4.421571, 9.33556, 6.960233], [-4.399256, 7.622329, 9.253045], [-4.312692, 9.272698, 11.496251], [3.064081, 0.029902, 0.004883], [2.903532, 1.679706, 2.335109], [2.943488, 0.005365, 4.667421], [2.95609, 1.71005, 6.960233], [2.943488, 0.005365, 9.253045], [2.903532, 1.679706, 11.585357], [1.555034, 2.643647, 0.004883], [1.4854, 4.243138, 2.337201], [1.473488, 2.551479, 4.667421], [1.457187, 4.247405, 6.960233], [1.473488, 2.551479, 9.253045], [1.4854, 4.243138, 11.583265], [0.000944, 5.069995, 0.004883], [0.000944, 6.782219, 2.315798], [0.000944, 5.090208, 4.637476], [0.000944, 6.782219, 6.960233], [0.000944, 5.090208, 9.28299], [0.000944, 6.782219, 11.604668], [-1.481885, 7.638331, 0.004883], [-1.455736, 9.337336, 2.337201], [-1.464381, 7.628225, 4.637476], [-1.466148, 9.31077, 6.960233], [-1.464381, 7.628225, 9.28299], [-1.455736, 9.337336, 11.583265], [5.871144, -0.025839, 0.004883], [5.871144, 1.692128, 2.309794], [5.871144, 0.011188, 4.651737], [5.871144, 1.699875, 6.960233], [5.871144, 0.011188, 9.268729], [5.871144, 1.692128, 11.610672], [4.400214, 2.543816, 0.004883], [4.398096, 4.243522, 2.309794], [4.408333, 2.548503, 4.633328], [4.404805, 4.239649, 6.960233], [4.408333, 2.548503, 9.287138], [4.398096, 4.243522, 11.610672], [2.910293, 5.102506, 0.004883], [2.94208, 6.766183, 2.337201], [2.94236, 5.083992, 4.651737], [2.924279, 6.788483, 6.960233], [2.94236, 5.083992, 9.268729], [2.94208, 6.766183, 11.583265], [1.483774, 7.638331, 0.004883], [1.457625, 9.337336, 2.337201], [1.466269, 7.628225, 4.637476], [1.468036, 9.31077, 6.960233], [1.466269, 7.628225, 9.28299], [1.457625, 9.337336, 11.583265], [8.678207, 0.029902, 0.004883], [8.838756, 1.679706, 2.335109], [8.798801, 0.005365, 4.667421], [8.786199, 1.71005, 6.960233], [8.798801, 0.005365, 9.253045], [8.838756, 1.679706, 11.585357], [7.342074, 2.543816, 0.004883], [7.344192, 4.243522, 2.309794], [7.333956, 2.548503, 4.633328], [7.337483, 4.239649, 6.960233], [7.333956, 2.548503, 9.287138], [7.344192, 4.243522, 11.610672], [5.871144, 5.091541, 0.004883], [5.871144, 6.819761, 2.335109], [5.871144, 5.082167, 4.633328], [5.871144, 6.759073, 6.960233], [5.871144, 5.082167, 9.287138], [5.871144, 6.819761, 11.585357], [4.362097, 7.505623, 0.004883], [4.31458, 9.272698, 2.424215], [4.401145, 7.622329, 4.667421], [4.423459, 9.33556, 6.960233], [4.401145, 7.622329, 9.253045], [4.31458, 9.272698, 11.496251]]}, "relaxed_by_dft_angstrom": {"symbols": ["K", "Ti", "Ti", "Ti", "Ti", "Ti", "Ti", "Ti", "Ti", "Ti", "Ti", "Ti", "Ti", "Ti", "Ti", "Ti", "Ti", "Ti", "Ti", "Ti", "Ti", "Ti", "Ti", "Ti", "Ti", "Ti", "Ti", "Ti", "Ti", "Ti", "Ti", "Ti", "Ti", "Ti", "Ti", "Ti", "Ti", "Ti", "Ti", "Ti", "Ti", "Ti", "Ti", "Ti", "Ti", "Ti", "Ti", "Ti", "Ti", "Ti", "Ti", "Ti", "Ti", "Ti", "Ti", "Ti", "Ti", "Ti", "Ti", "Ti", "Ti", "Ti", "Ti", "Ti", "Ti", "Ti", "Ti", "Ti", "Ti", "Ti", "Ti", "Ti", "Ti", "Ti", "Ti", "Ti", "Ti", "Ti", "Ti", "Ti", "Ti", "Ti", "Ti", "Ti", "Ti", "Ti", "Ti", "Ti", "Ti", "Ti", "Ti", "Ti", "Ti", "Ti", "Ti", "Ti"], "cell": [[11.7404, 0.0, 0.0], [-5.8702, 10.167485, 0.0], [0.0, 0.0, 13.9107]], "positions": [[0.000944, 0.003896, 0.004883], [0.000944, 1.818833, 2.402259], [0.000944, 0.003896, 4.548404], [0.000944, 1.646907, 6.960233], [0.000944, 0.003896, 9.372062], [0.000944, 1.818833, 11.518207], [-1.540159, 2.637249, 0.004883], [-1.486952, 4.241314, 2.350195], [-1.466897, 2.549087, 4.67709], [-1.448307, 4.248403, 6.960233], [-1.466897, 2.549087, 9.243376], [-1.486952, 4.241314, 11.570271], [-2.912425, 5.100185, 0.004883], [-2.943492, 6.764116, 2.350195], [-2.942977, 5.082545, 4.664953], [-2.91803, 6.794039, 6.960233], [-2.942977, 5.082545, 9.255513], [-2.943492, 6.764116, 11.570271], [-4.359257, 7.52007, 0.004883], [-4.297474, 9.263912, 2.402259], [-4.398977, 7.627597, 4.67709], [-4.446367, 9.349875, 6.960233], [-4.398977, 7.627597, 9.243376], [-4.297474, 9.263912, 11.518207], [3.052046, 0.021854, 0.004883], [2.911894, 1.684534, 2.358327], [2.939065, 0.002488, 4.67709], [2.970398, 1.718311, 6.960233], [2.939065, 0.002488, 9.243376], [2.911894, 1.684534, 11.562139], [1.542047, 2.637249, 0.004883], [1.48884, 4.241314, 2.350195], [1.468786, 2.549087, 4.67709], [1.450195, 4.248403, 6.960233], [1.468786, 2.549087, 9.243376], [1.48884, 4.241314, 11.570271], [0.000944, 5.074584, 0.004883], [0.000944, 6.782219, 2.310576], [0.000944, 5.098466, 4.632163], [0.000944, 6.782219, 6.960233], [0.000944, 5.098466, 9.288303], [0.000944, 6.782219, 11.60989], [-1.477911, 7.636037, 0.004883], [-1.455597, 9.341228, 2.350195], [-1.457229, 7.624096, 4.632163], [-1.468779, 9.304216, 6.960233], [-1.457229, 7.624096, 9.288303], [-1.455597, 9.341228, 11.570271], [5.871144, -0.021197, 0.004883], [5.871144, 1.70005, 2.312881], [5.871144, 0.014082, 4.664953], [5.871144, 1.705305, 6.960233], [5.871144, 0.014082, 9.255513], [5.871144, 1.70005, 11.607585], [4.3998, 2.543576, 0.004883], [4.404957, 4.239561, 2.312881], [4.407052, 2.547764, 4.63126], [4.409508, 4.236934, 6.960233], [4.407052, 2.547764, 9.289206], [4.404957, 4.239561, 11.607585], [2.914313, 5.100185, 0.004883], [2.945381, 6.764116, 2.350195], [2.944866, 5.082545, 4.664953], [2.919919, 6.794039, 6.960233], [2.944866, 5.082545, 9.255513], [2.945381, 6.764116, 11.570271], [1.479799, 7.636037, 0.004883], [1.457485, 9.341228, 2.350195], [1.459117, 7.624096, 4.632163], [1.470668, 9.304216, 6.960233], [1.459117, 7.624096, 9.288303], [1.457485, 9.341228, 11.570271], [8.690242, 0.021854, 0.004883], [8.830394, 1.684534, 2.358327], [8.803224, 0.002488, 4.67709], [8.771891, 1.718311, 6.960233], [8.803224, 0.002488, 9.243376], [8.830394, 1.684534, 11.562139], [7.342488, 2.543576, 0.004883], [7.337331, 4.239561, 2.312881], [7.335236, 2.547764, 4.63126], [7.33278, 4.236934, 6.960233], [7.335236, 2.547764, 9.289206], [7.337331, 4.239561, 11.607585], [5.871144, 5.09202, 0.004883], [5.871144, 6.810106, 2.358327], [5.871144, 5.083645, 4.63126], [5.871144, 6.742551, 6.960233], [5.871144, 5.083645, 9.289206], [5.871144, 6.810106, 11.562139], [4.361145, 7.52007, 0.004883], [4.299362, 9.263912, 2.402259], [4.400865, 7.627597, 4.67709], [4.448255, 9.349875, 6.960233], [4.400865, 7.627597, 9.243376], [4.299362, 9.263912, 11.518207]]}}, {"cell": "clean Σ13(31-40) tilt boundary", "k_mesh": [4, 3, 2], "energy_eV": -280478.9120762817, "stress_GPa": [[-3.136, -0.0759, -0.1435], [-0.0759, -0.3206, -0.0244], [-0.1435, -0.0244, -0.8672]], "total_site_moment_bohr_magnetons": 0.0, "start_made_by": "relaxation in the learned potential PET-MAD", "start_angstrom": {"symbols": ["Ti", "Ti", "Ti", "Ti", "Ti", "Ti", "Ti", "Ti", "Ti", "Ti", "Ti", "Ti", "Ti", "Ti", "Ti", "Ti", "Ti", "Ti", "Ti", "Ti", "Ti", "Ti", "Ti", "Ti", "Ti", "Ti", "Ti", "Ti", "Ti", "Ti", "Ti", "Ti", "Ti", "Ti", "Ti", "Ti", "Ti", "Ti", "Ti", "Ti", "Ti", "Ti", "Ti", "Ti", "Ti", "Ti", "Ti", "Ti", "Ti", "Ti", "Ti", "Ti", "Ti", "Ti", "Ti", "Ti", "Ti", "Ti", "Ti", "Ti", "Ti", "Ti", "Ti", "Ti", "Ti", "Ti", "Ti", "Ti", "Ti", "Ti", "Ti", "Ti", "Ti", "Ti", "Ti", "Ti", "Ti", "Ti", "Ti", "Ti", "Ti", "Ti", "Ti", "Ti", "Ti", "Ti", "Ti", "Ti", "Ti", "Ti", "Ti", "Ti", "Ti", "Ti", "Ti", "Ti", "Ti", "Ti", "Ti", "Ti", "Ti", "Ti", "Ti", "Ti", "Ti", "Ti", "Ti", "Ti", "Ti", "Ti", "Ti", "Ti"], "cell": [[9.2738, 0.0, 0.0], [0.0, 10.582654, 0.0], [2.086605, -4.938572, 19.524311]], "positions": [[8.28454, 0.054344, 15.128377], [10.50137, 6.194177, 14.885966], [7.538523, 2.852863, 15.818952], [10.363365, -1.494287, 15.483573], [8.005874, 5.680644, 16.382661], [10.213457, 1.228113, 16.4364], [7.984972, -2.030272, 17.153544], [10.044853, 4.093215, 16.814181], [7.900077, 0.761094, 18.014877], [10.309619, -3.689929, 17.655989], [7.80404, 3.67524, 18.53224], [10.24223, -0.876169, 18.376243], [7.956606, -4.107916, 19.294708], [10.191912, 2.090138, 19.084585], [1.199149, 3.616692, 0.462917], [3.434455, 9.814746, 0.252795], [1.148831, 6.582999, 1.17126], [3.587021, 2.03159, 1.015263], [1.081442, 9.396759, 1.891513], [3.490984, 4.945736, 1.532626], [1.346208, 1.613615, 2.733321], [3.40609, 7.737102, 2.393959], [1.177604, 4.478717, 3.111103], [3.385187, 0.026186, 3.164842], [1.027696, 7.201117, 4.06393], [3.852539, 2.853967, 3.72855], [0.889691, -0.487348, 4.661536], [3.106521, 5.652486, 4.419126], [9.22433, 2.667513, 14.161333], [3.19349, -2.632634, 14.402546], [8.777668, 5.357126, 13.477312], [1.925109, 0.89383, 13.749151], [9.54044, -2.452385, 12.815077], [2.073404, 3.833525, 13.125368], [9.078475, 0.382243, 12.218897], [2.203842, 6.518549, 12.106542], [9.113709, 3.333952, 11.418415], [2.378839, -1.214925, 11.834881], [9.151986, 6.068601, 10.530876], [2.144233, 1.670867, 11.042547], [9.231581, -1.655996, 10.125378], [2.240914, 4.457767, 10.149531], [9.150147, 1.249063, 9.397972], [2.15948, 7.362826, 9.422124], [9.246828, 4.035963, 8.504955], [2.239075, -0.361771, 9.016626], [9.012222, 6.921755, 7.712621], [2.277352, 2.372878, 8.129088], [9.187219, -0.811719, 7.44096], [2.312587, 5.324586, 7.328606], [9.317657, 1.873305, 6.422135], [1.850622, 8.159215, 6.732426], [9.465952, 4.813, 5.798351], [2.613393, 0.349703, 6.07019], [8.197571, 8.339464, 5.144956], [2.166732, 3.039317, 5.38617], [3.64764, 0.054344, 15.128377], [5.86447, 6.194177, 14.885966], [2.901623, 2.852863, 15.818952], [5.726465, -1.494287, 15.483573], [3.368974, 5.680644, 16.382661], [5.576557, 1.228113, 16.4364], [3.348072, -2.030272, 17.153544], [5.407953, 4.093215, 16.814181], [3.263177, 0.761094, 18.014877], [5.672719, -3.689929, 17.655989], [3.16714, 3.67524, 18.53224], [5.60533, -0.876169, 18.376243], [3.319706, -4.107916, 19.294708], [5.555012, 2.090138, 19.084585], [5.836049, 3.616692, 0.462917], [8.071355, 9.814746, 0.252795], [5.785731, 6.582999, 1.17126], [8.223921, 2.03159, 1.015263], [5.718342, 9.396759, 1.891513], [8.127884, 4.945736, 1.532626], [5.983108, 1.613615, 2.733321], [8.04299, 7.737102, 2.393959], [5.814504, 4.478717, 3.111103], [8.022087, 0.026186, 3.164842], [5.664596, 7.201117, 4.06393], [8.489439, 2.853967, 3.72855], [5.526591, -0.487348, 4.661536], [7.743421, 5.652486, 4.419126], [4.58743, 2.667513, 14.161333], [7.83039, -2.632634, 14.402546], [4.140768, 5.357126, 13.477312], [6.562009, 0.89383, 13.749151], [4.90354, -2.452385, 12.815077], [6.710304, 3.833525, 13.125368], [4.441575, 0.382243, 12.218897], [6.840742, 6.518549, 12.106542], [4.476809, 3.333952, 11.418415], [7.015739, -1.214925, 11.834881], [4.515086, 6.068601, 10.530876], [6.781133, 1.670867, 11.042547], [4.594681, -1.655996, 10.125378], [6.877814, 4.457767, 10.149531], [4.513247, 1.249063, 9.397972], [6.79638, 7.362826, 9.422124], [4.609928, 4.035963, 8.504955], [6.875975, -0.361771, 9.016626], [4.375322, 6.921755, 7.712621], [6.914252, 2.372878, 8.129088], [4.550319, -0.811719, 7.44096], [6.949487, 5.324586, 7.328606], [4.680757, 1.873305, 6.422135], [6.487522, 8.159215, 6.732426], [4.829052, 4.813, 5.798351], [7.250293, 0.349703, 6.07019], [3.560671, 8.339464, 5.144956], [6.803632, 3.039317, 5.38617]]}, "relaxed_by_dft_angstrom": {"symbols": ["Ti", "Ti", "Ti", "Ti", "Ti", "Ti", "Ti", "Ti", "Ti", "Ti", "Ti", "Ti", "Ti", "Ti", "Ti", "Ti", "Ti", "Ti", "Ti", "Ti", "Ti", "Ti", "Ti", "Ti", "Ti", "Ti", "Ti", "Ti", "Ti", "Ti", "Ti", "Ti", "Ti", "Ti", "Ti", "Ti", "Ti", "Ti", "Ti", "Ti", "Ti", "Ti", "Ti", "Ti", "Ti", "Ti", "Ti", "Ti", "Ti", "Ti", "Ti", "Ti", "Ti", "Ti", "Ti", "Ti", "Ti", "Ti", "Ti", "Ti", "Ti", "Ti", "Ti", "Ti", "Ti", "Ti", "Ti", "Ti", "Ti", "Ti", "Ti", "Ti", "Ti", "Ti", "Ti", "Ti", "Ti", "Ti", "Ti", "Ti", "Ti", "Ti", "Ti", "Ti", "Ti", "Ti", "Ti", "Ti", "Ti", "Ti", "Ti", "Ti", "Ti", "Ti", "Ti", "Ti", "Ti", "Ti", "Ti", "Ti", "Ti", "Ti", "Ti", "Ti", "Ti", "Ti", "Ti", "Ti", "Ti", "Ti", "Ti", "Ti"], "cell": [[9.2738, 0.0, 0.0], [0.0, 10.582654, 0.0], [2.086605, -4.938572, 19.524311]], "positions": [[8.266245, -0.003844, 15.125327], [10.488684, 6.119645, 14.911225], [7.601742, 2.863128, 15.837667], [10.343627, -1.551484, 15.533203], [7.991599, 5.681297, 16.443662], [10.244124, 1.194685, 16.413109], [7.950306, -2.040427, 17.19225], [10.093816, 4.073308, 16.882448], [7.910004, 0.767075, 17.980974], [10.285554, -3.683872, 17.661337], [7.833141, 3.657098, 18.557568], [10.222191, -0.878294, 18.394464], [7.947344, -4.088056, 19.29952], [10.214422, 2.043683, 19.083473], [1.176639, 3.663147, 0.464029], [3.443718, 9.794886, 0.247982], [1.16887, 6.585124, 1.153038], [3.55792, 2.049732, 0.989935], [1.105507, 9.390702, 1.886165], [3.481057, 4.939755, 1.566528], [1.297245, 1.633522, 2.665054], [3.440755, 7.747257, 2.355253], [1.146937, 4.512145, 3.134393], [3.399462, 0.025533, 3.103841], [1.047434, 7.258314, 4.0143], [3.789319, 2.843702, 3.709835], [0.902377, -0.412815, 4.636277], [3.124816, 5.710673, 4.422176], [9.23041, 2.62554, 14.116963], [3.206888, -2.692462, 14.452464], [8.82481, 5.311663, 13.444288], [1.936064, 0.812288, 13.72427], [9.512648, -2.419723, 12.813399], [2.11737, 3.764682, 13.100728], [9.10428, 0.410212, 12.159538], [2.169004, 6.491472, 12.125931], [9.143169, 3.333716, 11.389454], [2.366476, -1.235673, 11.780823], [9.128286, 6.096689, 10.534258], [2.159727, 1.670412, 11.020416], [9.245279, -1.649528, 10.119512], [2.241889, 4.450624, 10.15898], [9.149172, 1.256206, 9.388523], [2.145783, 7.356358, 9.427991], [9.231334, 4.036418, 8.527087], [2.262776, -0.389859, 9.013244], [9.024585, 6.942502, 7.76668], [2.247892, 2.373114, 8.158049], [9.222057, -0.784643, 7.421572], [2.286781, 5.296618, 7.387965], [9.273691, 1.942148, 6.446775], [1.878413, 8.126553, 6.734103], [9.454997, 4.894541, 5.823233], [2.566251, 0.395167, 6.103214], [8.184173, 8.399292, 5.095038], [2.160651, 3.08129, 5.43054], [3.629345, -0.003844, 15.125327], [5.851784, 6.119645, 14.911225], [2.964842, 2.863128, 15.837667], [5.706727, -1.551484, 15.533203], [3.354699, 5.681297, 16.443662], [5.607224, 1.194685, 16.413109], [3.313406, -2.040427, 17.19225], [5.456916, 4.073308, 16.882448], [3.273104, 0.767075, 17.980974], [5.648654, -3.683872, 17.661337], [3.196241, 3.657098, 18.557568], [5.585291, -0.878294, 18.394464], [3.310444, -4.088056, 19.29952], [5.577522, 2.043683, 19.083473], [5.813539, 3.663147, 0.464029], [8.080618, 9.794886, 0.247982], [5.80577, 6.585124, 1.153038], [8.19482, 2.049732, 0.989935], [5.742407, 9.390702, 1.886165], [8.117957, 4.939755, 1.566528], [5.934145, 1.633522, 2.665054], [8.077655, 7.747257, 2.355253], [5.783837, 4.512145, 3.134393], [8.036362, 0.025533, 3.103841], [5.684334, 7.258314, 4.0143], [8.426219, 2.843702, 3.709835], [5.539277, -0.412815, 4.636277], [7.761716, 5.710673, 4.422176], [4.59351, 2.62554, 14.116963], [7.843788, -2.692462, 14.452464], [4.18791, 5.311663, 13.444288], [6.572964, 0.812288, 13.72427], [4.875748, -2.419723, 12.813399], [6.75427, 3.764682, 13.100728], [4.46738, 0.410212, 12.159538], [6.805904, 6.491472, 12.125931], [4.506269, 3.333716, 11.389454], [7.003376, -1.235673, 11.780823], [4.491386, 6.096689, 10.534258], [6.796627, 1.670412, 11.020416], [4.608379, -1.649528, 10.119512], [6.878789, 4.450624, 10.15898], [4.512272, 1.256206, 9.388523], [6.782683, 7.356358, 9.427991], [4.594434, 4.036418, 8.527087], [6.899676, -0.389859, 9.013244], [4.387685, 6.942502, 7.76668], [6.884792, 2.373114, 8.158049], [4.585157, -0.784643, 7.421572], [6.923681, 5.296618, 7.387965], [4.636791, 1.942148, 6.446775], [6.515313, 8.126553, 6.734103], [4.818097, 4.894541, 5.823233], [7.203151, 0.395167, 6.103214], [3.547273, 8.399292, 5.095038], [6.797551, 3.08129, 5.43054]]}}, {"cell": "Σ13(31-40) tilt boundary with one K", "site": "in place of one Ti, 0.4 Å from site 14, 14 neighbours at 2.75–3.74 Å and the next at 4.09", "energy_from_the_grain_eV": -0.453, "k_mesh": [4, 3, 2], "energy_eV": -279512.7538274893, "stress_GPa": [[-3.9254, -0.0711, -0.2589], [-0.0711, -1.3313, -0.0518], [-0.2589, -0.0518, -1.8073]], "total_site_moment_bohr_magnetons": 0.0, "start_made_by": "relaxation in the learned potential PET-MAD", "start_angstrom": {"symbols": ["Ti", "Ti", "Ti", "Ti", "Ti", "Ti", "Ti", "Ti", "Ti", "Ti", "Ti", "Ti", "Ti", "Ti", "Ti", "Ti", "Ti", "Ti", "Ti", "Ti", "Ti", "Ti", "Ti", "Ti", "Ti", "Ti", "Ti", "Ti", "Ti", "Ti", "Ti", "Ti", "Ti", "K", "Ti", "Ti", "Ti", "Ti", "Ti", "Ti", "Ti", "Ti", "Ti", "Ti", "Ti", "Ti", "Ti", "Ti", "Ti", "Ti", "Ti", "Ti", "Ti", "Ti", "Ti", "Ti", "Ti", "Ti", "Ti", "Ti", "Ti", "Ti", "Ti", "Ti", "Ti", "Ti", "Ti", "Ti", "Ti", "Ti", "Ti", "Ti", "Ti", "Ti", "Ti", "Ti", "Ti", "Ti", "Ti", "Ti", "Ti", "Ti", "Ti", "Ti", "Ti", "Ti", "Ti", "Ti", "Ti", "Ti", "Ti", "Ti", "Ti", "Ti", "Ti", "Ti", "Ti", "Ti", "Ti", "Ti", "Ti", "Ti", "Ti", "Ti", "Ti", "Ti", "Ti", "Ti", "Ti", "Ti", "Ti", "Ti"], "cell": [[9.2738, 0.0, 0.0], [0.0, 10.582654, 0.0], [2.086605, -4.938572, 19.524311]], "positions": [[8.240123, -0.01325, 15.150299], [10.312073, 6.511799, 15.143422], [7.713538, 2.965481, 15.782273], [10.383528, -1.387771, 15.544446], [7.966821, 5.749768, 16.585666], [10.211006, 1.307253, 16.377536], [7.987705, -2.053788, 17.207946], [10.166564, 4.175761, 16.924239], [7.933906, 0.772781, 18.00776], [10.311482, -3.673884, 17.791282], [7.878354, 3.625866, 18.548838], [10.226627, -0.832117, 18.41366], [7.949721, -4.070586, 19.352312], [10.250988, 2.073291, 19.065648], [1.177997, 3.644953, 0.467791], [3.488535, 9.796736, 0.262216], [1.172548, 6.572398, 1.170349], [3.55621, 2.067021, 1.021603], [1.124128, 9.387403, 1.902206], [3.48702, 4.952325, 1.550772], [1.298017, 1.628039, 2.696058], [3.443144, 7.74305, 2.348303], [1.152769, 4.496287, 3.127664], [3.408826, 0.029987, 3.110423], [1.044983, 7.244233, 4.016499], [3.793263, 2.846354, 3.716054], [0.903539, -0.429447, 4.639283], [3.13067, 5.709598, 4.399239], [8.974282, 2.32886, 13.882525], [3.181866, -2.659045, 14.42169], [8.749574, 5.393885, 13.566897], [1.953761, 0.732574, 13.694148], [9.535352, -2.413957, 12.845465], [2.030699, 3.827179, 13.485668], [9.089355, 0.346801, 12.143507], [2.169059, 6.543532, 12.087879], [9.093952, 3.342696, 11.265185], [2.363992, -1.24029, 11.749086], [9.100498, 6.083881, 10.58062], [2.129234, 1.58976, 10.953307], [9.24615, -1.669112, 10.101483], [2.235756, 4.497885, 10.099086], [9.130616, 1.227477, 9.349134], [2.111154, 7.323479, 9.406427], [9.223879, 4.058775, 8.50739], [2.252515, -0.40715, 8.965415], [9.015599, 6.924861, 7.762997], [2.226669, 2.367715, 8.162452], [9.209867, -0.813367, 7.406596], [2.284169, 5.289366, 7.332537], [9.270251, 1.928178, 6.435055], [1.869813, 8.115014, 6.718226], [9.441544, 4.885216, 5.8111], [2.560093, 0.388476, 6.100798], [8.176137, 8.38922, 5.088823], [2.161087, 3.07521, 5.431047], [3.689721, 0.028312, 15.133911], [5.898754, 6.117407, 14.897343], [3.204409, 2.721034, 16.131903], [5.698292, -1.588176, 15.603718], [3.372409, 5.710753, 16.415747], [5.677233, 1.207243, 16.430905], [3.298429, -2.072967, 17.198221], [5.542042, 4.105831, 16.904327], [3.278268, 0.699542, 17.986683], [5.640109, -3.657562, 17.698954], [3.220131, 3.730335, 18.607561], [5.599416, -0.890489, 18.40712], [3.330793, -4.093101, 19.34203], [5.560854, 2.057784, 19.073197], [5.824794, 3.660483, 0.473597], [8.083373, 9.804685, 0.293656], [5.816336, 6.59407, 1.140117], [8.200307, 2.06478, 1.033651], [5.754156, 9.375628, 1.920711], [8.123934, 4.961621, 1.564335], [5.932813, 1.628507, 2.688988], [8.086674, 7.750789, 2.358121], [5.787473, 4.509114, 3.124701], [8.041597, 0.029933, 3.126249], [5.685047, 7.251706, 4.005913], [8.424983, 2.848196, 3.717584], [5.535182, -0.41694, 4.648715], [7.762008, 5.708196, 4.411939], [4.774176, 2.62528, 14.214836], [7.797197, -2.647726, 14.440116], [4.342793, 5.373324, 13.330151], [6.544019, 0.733249, 13.726278], [4.89006, -2.390828, 12.822194], [6.780956, 3.791177, 12.985276], [4.450786, 0.444749, 12.132246], [6.780155, 6.507978, 12.149266], [4.518347, 3.287584, 11.339903], [6.980727, -1.250465, 11.717259], [4.471771, 6.093707, 10.539855], [6.807715, 1.672544, 11.040888], [4.583093, -1.663685, 10.098072], [6.843904, 4.445748, 10.11386], [4.508268, 1.240218, 9.379861], [6.767062, 7.355896, 9.41255], [4.57258, 4.027214, 8.493416], [6.892036, -0.405864, 9.001501], [4.375864, 6.924313, 7.75907], [6.876271, 2.378579, 8.152786], [4.589027, -0.801276, 7.406157], [6.911324, 5.29471, 7.362579], [4.628448, 1.932531, 6.448715], [6.506226, 8.11688, 6.724623], [4.818311, 4.894644, 5.801149], [7.191943, 0.392256, 6.114878], [3.542394, 8.391135, 5.082111], [6.792436, 3.077203, 5.429465]]}, "relaxed_by_dft_angstrom": {"symbols": ["Ti", "Ti", "Ti", "Ti", "Ti", "Ti", "Ti", "Ti", "Ti", "Ti", "Ti", "Ti", "Ti", "Ti", "Ti", "Ti", "Ti", "Ti", "Ti", "Ti", "Ti", "Ti", "Ti", "Ti", "Ti", "Ti", "Ti", "Ti", "Ti", "Ti", "Ti", "Ti", "Ti", "K", "Ti", "Ti", "Ti", "Ti", "Ti", "Ti", "Ti", "Ti", "Ti", "Ti", "Ti", "Ti", "Ti", "Ti", "Ti", "Ti", "Ti", "Ti", "Ti", "Ti", "Ti", "Ti", "Ti", "Ti", "Ti", "Ti", "Ti", "Ti", "Ti", "Ti", "Ti", "Ti", "Ti", "Ti", "Ti", "Ti", "Ti", "Ti", "Ti", "Ti", "Ti", "Ti", "Ti", "Ti", "Ti", "Ti", "Ti", "Ti", "Ti", "Ti", "Ti", "Ti", "Ti", "Ti", "Ti", "Ti", "Ti", "Ti", "Ti", "Ti", "Ti", "Ti", "Ti", "Ti", "Ti", "Ti", "Ti", "Ti", "Ti", "Ti", "Ti", "Ti", "Ti", "Ti", "Ti", "Ti", "Ti", "Ti"], "cell": [[9.2738, 0.0, 0.0], [0.0, 10.582654, 0.0], [2.086605, -4.938572, 19.524311]], "positions": [[8.23352, -0.002381, 15.159737], [10.33442, 6.458845, 15.097268], [7.633342, 2.891006, 15.804314], [10.385758, -1.411597, 15.538023], [7.983671, 5.721499, 16.525148], [10.277911, 1.230868, 16.412275], [7.989992, -2.052432, 17.205399], [10.135158, 4.132426, 16.902419], [7.920865, 0.776465, 18.01336], [10.307951, -3.679884, 17.762739], [7.865362, 3.639712, 18.554284], [10.228737, -0.839764, 18.430465], [7.949077, -4.071826, 19.336097], [10.253438, 2.064555, 19.078501], [1.187769, 3.642716, 0.477992], [3.475811, 9.792685, 0.278817], [1.18062, 6.572788, 1.186932], [3.569997, 2.059675, 1.029938], [1.120106, 9.387382, 1.913884], [3.496457, 4.945209, 1.562297], [1.302605, 1.626596, 2.696163], [3.447846, 7.739596, 2.370179], [1.161422, 4.497216, 3.134125], [3.407338, 0.032322, 3.12428], [1.043513, 7.241632, 4.037075], [3.792688, 2.84517, 3.712237], [0.902639, -0.430569, 4.643192], [3.129232, 5.707006, 4.412835], [9.047908, 2.3989, 14.009681], [3.152079, -2.638244, 14.39241], [8.721832, 5.432585, 13.572461], [1.94668, 0.76286, 13.705286], [9.549703, -2.407765, 12.853505], [2.038913, 3.860279, 13.459309], [9.08541, 0.38596, 12.129112], [2.160396, 6.554828, 12.04823], [9.100365, 3.337092, 11.293422], [2.374403, -1.241366, 11.775456], [9.081865, 6.059041, 10.530973], [2.133709, 1.588935, 10.939117], [9.23087, -1.684621, 10.11021], [2.237623, 4.496868, 10.069957], [9.126687, 1.233005, 9.335562], [2.109227, 7.335952, 9.402986], [9.216714, 4.03379, 8.497275], [2.243922, -0.403797, 8.983911], [9.010584, 6.926972, 7.739633], [2.239347, 2.359938, 8.142518], [9.20357, -0.810238, 7.412578], [2.280844, 5.288421, 7.340403], [9.273648, 1.92933, 6.421256], [1.87822, 8.117162, 6.734141], [9.440612, 4.878376, 5.809674], [2.556395, 0.384532, 6.101518], [8.175812, 8.391428, 5.089182], [2.164827, 3.071538, 5.426645], [3.676317, 0.040582, 15.1245], [5.852127, 6.129836, 14.916343], [3.138377, 2.754073, 16.077969], [5.698588, -1.575426, 15.617678], [3.364088, 5.688419, 16.44087], [5.663293, 1.200869, 16.446301], [3.296225, -2.067395, 17.192094], [5.501298, 4.087823, 16.944336], [3.28778, 0.711508, 18.008795], [5.653425, -3.67194, 17.686594], [3.211665, 3.698022, 18.617544], [5.606621, -0.903561, 18.413386], [3.334559, -4.098857, 19.341948], [5.573496, 2.058996, 19.10276], [5.829623, 3.657968, 0.483749], [8.075392, 9.809241, 0.292101], [5.826953, 6.594549, 1.153394], [8.208681, 2.063557, 1.028015], [5.744883, 9.380226, 1.923548], [8.132354, 4.953765, 1.576912], [5.936282, 1.623569, 2.684505], [8.09252, 7.759089, 2.364055], [5.792798, 4.506875, 3.13234], [8.042037, 0.031474, 3.122491], [5.685415, 7.239816, 4.016334], [8.423983, 2.845383, 3.710818], [5.541353, -0.425005, 4.64319], [7.766057, 5.706077, 4.413657], [4.793547, 2.660252, 14.264285], [7.769905, -2.654256, 14.432207], [4.349874, 5.423494, 13.298046], [6.57139, 0.804369, 13.697835], [4.932139, -2.374585, 12.852846], [6.777991, 3.821897, 12.990562], [4.46932, 0.441431, 12.135755], [6.808519, 6.534265, 12.099617], [4.511551, 3.285889, 11.344698], [6.984493, -1.228488, 11.719227], [4.481953, 6.096263, 10.529466], [6.804123, 1.685953, 11.000521], [4.588765, -1.666484, 10.105327], [6.834543, 4.436212, 10.109096], [4.512382, 1.241293, 9.377068], [6.763942, 7.354987, 9.384409], [4.57952, 4.019178, 8.484654], [6.886384, -0.401628, 8.992707], [4.377504, 6.923158, 7.753645], [6.876402, 2.370808, 8.126618], [4.573979, -0.800931, 7.416697], [6.913644, 5.289757, 7.356936], [4.634652, 1.918327, 6.427233], [6.504231, 8.113809, 6.718517], [4.81329, 4.885558, 5.806026], [7.199281, 0.386609, 6.102659], [3.547157, 8.392734, 5.090237], [6.79235, 3.066365, 5.417782]]}}, {"cell": "Σ13(31-40) tilt boundary with one K", "site": "in place of one Ti, 0.4 Å from site 15, 14 neighbours at 2.75–3.78 Å and the next at 4.12", "energy_from_the_grain_eV": -0.379, "k_mesh": [4, 3, 2], "energy_eV": -279512.6860165863, "stress_GPa": [[-3.9803, -0.0355, -0.2472], [-0.0355, -1.3549, -0.0088], [-0.2472, -0.0088, -1.7273]], "total_site_moment_bohr_magnetons": 0.0, "start_made_by": "relaxation in the learned potential PET-MAD", "start_angstrom": {"symbols": ["Ti", "Ti", "Ti", "Ti", "Ti", "Ti", "Ti", "Ti", "Ti", "Ti", "Ti", "Ti", "Ti", "Ti", "Ti", "Ti", "Ti", "Ti", "Ti", "Ti", "Ti", "Ti", "Ti", "Ti", "K", "Ti", "Ti", "Ti", "Ti", "Ti", "Ti", "Ti", "Ti", "Ti", "Ti", "Ti", "Ti", "Ti", "Ti", "Ti", "Ti", "Ti", "Ti", "Ti", "Ti", "Ti", "Ti", "Ti", "Ti", "Ti", "Ti", "Ti", "Ti", "Ti", "Ti", "Ti", "Ti", "Ti", "Ti", "Ti", "Ti", "Ti", "Ti", "Ti", "Ti", "Ti", "Ti", "Ti", "Ti", "Ti", "Ti", "Ti", "Ti", "Ti", "Ti", "Ti", "Ti", "Ti", "Ti", "Ti", "Ti", "Ti", "Ti", "Ti", "Ti", "Ti", "Ti", "Ti", "Ti", "Ti", "Ti", "Ti", "Ti", "Ti", "Ti", "Ti", "Ti", "Ti", "Ti", "Ti", "Ti", "Ti", "Ti", "Ti", "Ti", "Ti", "Ti", "Ti", "Ti", "Ti", "Ti", "Ti"], "cell": [[9.2738, 0.0, 0.0], [0.0, 10.582654, 0.0], [2.086605, -4.938572, 19.524311]], "positions": [[8.265576, 0.013423, 15.112509], [10.480483, 6.147139, 14.91537], [7.601873, 2.878267, 15.843966], [10.344534, -1.516322, 15.523399], [7.984973, 5.692515, 16.453862], [10.23054, 1.214165, 16.401206], [7.942064, -2.021819, 17.185233], [10.089985, 4.094244, 16.880467], [7.89507, 0.77387, 17.952835], [10.277458, -3.646276, 17.645515], [7.824217, 3.656767, 18.559415], [10.209371, -0.853433, 18.395576], [7.944464, -4.067854, 19.290798], [10.202752, 2.03484, 19.064245], [1.149659, 3.6902, 0.452166], [3.443799, 9.818408, 0.241315], [1.158867, 6.548306, 1.087762], [3.539314, 2.062824, 0.976942], [1.087783, 9.479101, 1.817092], [3.4502, 4.939591, 1.581626], [1.313972, 1.649671, 2.646875], [3.479447, 7.789747, 2.291321], [1.141369, 4.459118, 3.124038], [3.397943, -0.004731, 3.093628], [1.030126, 7.211556, 4.306291], [3.820243, 2.815638, 3.722684], [0.908466, -0.313846, 4.618846], [3.307791, 5.639004, 4.331739], [9.224265, 2.640962, 14.122109], [3.20646, -2.676208, 14.450414], [8.819522, 5.326297, 13.461336], [1.935857, 0.843838, 13.716385], [9.507483, -2.405605, 12.812921], [2.110691, 3.794769, 13.125549], [9.106991, 0.407628, 12.157298], [2.182137, 6.517239, 12.13108], [9.143217, 3.333416, 11.42298], [2.360134, -1.211894, 11.801388], [9.121116, 6.098001, 10.562171], [2.158061, 1.702002, 11.028419], [9.26833, -1.668884, 10.104476], [2.252787, 4.472618, 10.189168], [9.15292, 1.226761, 9.413108], [2.151348, 7.289526, 9.450949], [9.253153, 4.03282, 8.628963], [2.261536, -0.326054, 9.02746], [9.065577, 6.873632, 7.755618], [2.24536, 2.404934, 8.165218], [9.205415, -0.864973, 7.398523], [2.294017, 5.274993, 7.347936], [9.302661, 1.824364, 6.479333], [2.101626, 8.271929, 7.002095], [9.279265, 4.535475, 5.993], [2.613344, 0.377937, 6.108385], [7.99559, 8.62375, 4.945507], [2.147247, 3.045928, 5.406816], [3.634709, 0.011484, 15.099801], [5.848599, 6.139383, 14.91831], [2.96699, 2.879914, 15.841957], [5.706203, -1.528286, 15.52842], [3.347863, 5.696372, 16.441661], [5.603326, 1.206511, 16.39534], [3.306488, -2.022464, 17.173322], [5.450813, 4.09282, 16.88637], [3.259878, 0.782223, 17.934826], [5.647108, -3.656755, 17.65203], [3.186849, 3.667662, 18.566722], [5.567118, -0.857471, 18.392541], [3.304876, -4.063654, 19.260292], [5.558192, 2.04635, 19.053899], [5.798054, 3.669397, 0.448315], [8.071041, 9.827865, 0.212522], [5.774188, 6.57391, 1.121274], [8.195325, 2.06615, 0.980431], [5.752911, 9.385628, 1.888509], [8.097401, 4.958211, 1.602676], [5.931365, 1.633256, 2.61987], [8.029189, 7.751617, 2.244735], [5.768294, 4.487477, 3.148353], [8.032649, 0.053067, 3.094612], [5.711988, 7.246448, 3.933552], [8.45262, 2.828473, 3.736225], [5.546731, -0.389171, 4.64376], [7.691667, 5.620251, 4.529557], [4.587542, 2.639581, 14.120192], [7.846266, -2.676423, 14.457504], [4.192793, 5.326962, 13.449224], [6.571624, 0.824747, 13.714249], [4.875933, -2.403556, 12.811684], [6.748097, 3.781679, 13.121447], [4.469537, 0.412637, 12.147827], [6.812338, 6.513305, 12.149134], [4.499381, 3.334635, 11.418073], [7.003247, -1.223901, 11.763538], [4.518902, 6.102649, 10.556723], [6.800576, 1.691462, 11.034306], [4.587698, -1.65905, 10.118309], [6.870473, 4.449351, 10.202084], [4.527062, 1.274747, 9.403278], [6.813203, 7.389387, 9.419192], [4.583341, 4.026671, 8.564789], [6.914937, -0.377373, 9.038148], [4.455941, 6.901624, 7.779939], [6.915277, 2.408629, 8.170955], [4.62952, -0.798251, 7.448294], [6.909153, 5.247017, 7.491776], [4.636016, 1.951524, 6.504776], [6.584183, 8.07717, 6.699589], [4.858489, 4.871398, 5.826629], [7.185038, 0.396744, 6.139698], [3.717058, 8.410757, 5.192744], [6.764029, 3.034353, 5.41791]]}, "relaxed_by_dft_angstrom": {"symbols": ["Ti", "Ti", "Ti", "Ti", "Ti", "Ti", "Ti", "Ti", "Ti", "Ti", "Ti", "Ti", "Ti", "Ti", "Ti", "Ti", "Ti", "Ti", "Ti", "Ti", "Ti", "Ti", "Ti", "Ti", "K", "Ti", "Ti", "Ti", "Ti", "Ti", "Ti", "Ti", "Ti", "Ti", "Ti", "Ti", "Ti", "Ti", "Ti", "Ti", "Ti", "Ti", "Ti", "Ti", "Ti", "Ti", "Ti", "Ti", "Ti", "Ti", "Ti", "Ti", "Ti", "Ti", "Ti", "Ti", "Ti", "Ti", "Ti", "Ti", "Ti", "Ti", "Ti", "Ti", "Ti", "Ti", "Ti", "Ti", "Ti", "Ti", "Ti", "Ti", "Ti", "Ti", "Ti", "Ti", "Ti", "Ti", "Ti", "Ti", "Ti", "Ti", "Ti", "Ti", "Ti", "Ti", "Ti", "Ti", "Ti", "Ti", "Ti", "Ti", "Ti", "Ti", "Ti", "Ti", "Ti", "Ti", "Ti", "Ti", "Ti", "Ti", "Ti", "Ti", "Ti", "Ti", "Ti", "Ti", "Ti", "Ti", "Ti", "Ti"], "cell": [[9.2738, 0.0, 0.0], [0.0, 10.582654, 0.0], [2.086605, -4.938572, 19.524311]], "positions": [[8.260028, 0.005377, 15.122453], [10.485678, 6.138395, 14.91527], [7.602357, 2.873816, 15.841735], [10.344741, -1.530064, 15.505487], [7.98981, 5.684641, 16.44414], [10.232469, 1.209505, 16.402151], [7.942825, -2.028885, 17.166134], [10.09135, 4.082348, 16.867097], [7.896808, 0.775459, 17.965437], [10.278388, -3.654583, 17.642741], [7.82312, 3.660514, 18.54007], [10.206671, -0.862893, 18.365206], [7.938612, -4.072068, 19.2783], [10.199219, 2.047765, 19.067959], [1.143704, 3.685019, 0.440468], [3.443876, 9.808716, 0.242482], [1.161732, 6.537774, 1.086879], [3.538394, 2.067657, 0.964255], [1.076805, 9.469042, 1.814754], [3.468369, 4.937414, 1.554106], [1.316816, 1.655662, 2.656097], [3.459856, 7.787903, 2.312691], [1.151102, 4.454619, 3.082598], [3.402452, 0.005694, 3.071896], [1.006995, 7.193804, 4.362436], [3.838035, 2.80615, 3.72643], [0.897199, -0.315978, 4.630885], [3.318764, 5.611832, 4.288952], [9.226069, 2.634381, 14.126117], [3.210735, -2.68144, 14.455407], [8.82781, 5.32125, 13.460416], [1.940519, 0.838558, 13.719753], [9.502909, -2.416801, 12.801589], [2.115846, 3.786646, 13.134667], [9.108944, 0.397686, 12.168956], [2.183029, 6.503427, 12.150802], [9.151683, 3.323328, 11.431571], [2.361473, -1.217009, 11.801703], [9.121064, 6.091586, 10.578541], [2.16455, 1.693622, 11.033517], [9.262489, -1.664848, 10.101125], [2.257412, 4.473667, 10.196074], [9.150609, 1.234186, 9.427813], [2.161361, 7.313776, 9.488605], [9.253965, 4.038548, 8.622985], [2.262279, -0.336087, 9.030957], [9.071296, 6.894796, 7.79955], [2.247552, 2.407409, 8.16562], [9.244336, -0.806862, 7.403592], [2.302093, 5.29672, 7.363976], [9.305706, 1.83811, 6.489977], [2.076539, 8.260153, 6.983286], [9.279866, 4.572934, 5.982609], [2.612495, 0.382924, 6.085285], [8.01313, 8.626389, 4.983841], [2.116737, 3.046148, 5.380472], [3.624042, 0.006135, 15.119019], [5.849463, 6.135481, 14.922825], [2.972083, 2.873142, 15.844291], [5.704286, -1.534392, 15.512975], [3.346427, 5.688575, 16.438961], [5.604829, 1.202341, 16.399007], [3.308095, -2.031873, 17.170438], [5.453688, 4.089187, 16.880248], [3.259183, 0.783213, 17.948719], [5.647396, -3.668862, 17.646641], [3.186439, 3.670173, 18.554436], [5.565838, -0.86458, 18.373261], [3.30117, -4.074628, 19.265533], [5.560196, 2.053656, 19.053115], [5.796398, 3.66508, 0.422023], [8.060161, 9.824786, 0.19881], [5.762907, 6.599698, 1.122256], [8.186679, 2.076534, 0.972904], [5.749859, 9.379062, 1.873484], [8.070332, 4.974175, 1.556691], [5.92757, 1.636038, 2.610508], [8.045027, 7.747355, 2.263973], [5.788747, 4.475502, 3.11993], [8.023076, 0.053263, 3.080907], [5.723035, 7.228601, 3.936844], [8.460073, 2.833594, 3.73219], [5.5339, -0.392719, 4.610709], [7.689216, 5.587238, 4.523113], [4.594977, 2.634275, 14.126577], [7.842613, -2.67687, 14.450882], [4.199637, 5.319456, 13.456761], [6.579715, 0.822237, 13.716898], [4.866338, -2.40837, 12.809796], [6.750945, 3.785377, 13.124662], [4.469041, 0.409256, 12.164422], [6.812255, 6.512024, 12.159525], [4.505666, 3.332403, 11.42774], [6.999946, -1.224601, 11.764669], [4.521566, 6.104692, 10.572184], [6.802286, 1.686037, 11.046608], [4.592246, -1.650874, 10.121869], [6.875885, 4.444905, 10.205997], [4.530005, 1.282686, 9.409791], [6.80831, 7.380673, 9.430517], [4.591643, 4.050918, 8.559915], [6.902126, -0.378057, 9.029839], [4.441572, 6.930107, 7.820972], [6.91319, 2.413005, 8.178501], [4.625811, -0.776525, 7.443502], [6.925355, 5.271785, 7.474254], [4.634553, 1.969583, 6.515993], [6.577025, 8.117732, 6.716647], [4.826327, 4.879252, 5.836631], [7.17007, 0.408105, 6.139579], [3.745393, 8.386148, 5.227474], [6.755261, 3.055494, 5.423286]]}}, {"cell": "Σ13(31-40) tilt boundary with one K", "site": "in place of one Ti, 0.3 Å from site 16, 12 neighbours at 2.80–3.29 Å and the next at 3.85", "energy_from_the_grain_eV": -0.239, "k_mesh": [4, 3, 2], "energy_eV": -279512.5389113357, "stress_GPa": [[-4.0717, -0.062, -0.1705], [-0.062, -1.2001, 0.0555], [-0.1705, 0.0555, -1.8151]], "total_site_moment_bohr_magnetons": 0.0, "start_made_by": "relaxation in the learned potential PET-MAD", "start_angstrom": {"symbols": ["Ti", "Ti", "Ti", "Ti", "Ti", "Ti", "Ti", "Ti", "Ti", "Ti", "Ti", "Ti", "Ti", "Ti", "Ti", "Ti", "Ti", "Ti", "Ti", "Ti", "Ti", "Ti", "Ti", "Ti", "Ti", "Ti", "Ti", "Ti", "Ti", "Ti", "Ti", "Ti", "Ti", "Ti", "K", "Ti", "Ti", "Ti", "Ti", "Ti", "Ti", "Ti", "Ti", "Ti", "Ti", "Ti", "Ti", "Ti", "Ti", "Ti", "Ti", "Ti", "Ti", "Ti", "Ti", "Ti", "Ti", "Ti", "Ti", "Ti", "Ti", "Ti", "Ti", "Ti", "Ti", "Ti", "Ti", "Ti", "Ti", "Ti", "Ti", "Ti", "Ti", "Ti", "Ti", "Ti", "Ti", "Ti", "Ti", "Ti", "Ti", "Ti", "Ti", "Ti", "Ti", "Ti", "Ti", "Ti", "Ti", "Ti", "Ti", "Ti", "Ti", "Ti", "Ti", "Ti", "Ti", "Ti", "Ti", "Ti", "Ti", "Ti", "Ti", "Ti", "Ti", "Ti", "Ti", "Ti", "Ti", "Ti", "Ti", "Ti"], "cell": [[9.2738, 0.0, 0.0], [0.0, 10.582654, 0.0], [2.086605, -4.938572, 19.524311]], "positions": [[8.119826, -0.032961, 15.396385], [10.478438, 6.106037, 14.934506], [7.583379, 2.841891, 15.854665], [10.316044, -1.539062, 15.562726], [7.994351, 5.654716, 16.476978], [10.238131, 1.215797, 16.423431], [7.945965, -2.10657, 17.241748], [10.104915, 4.079896, 16.943788], [7.923521, 0.782846, 18.067036], [10.293735, -3.690912, 17.679895], [7.833062, 3.645114, 18.599313], [10.210791, -0.877234, 18.394114], [7.953965, -4.109713, 19.326539], [10.228811, 2.052499, 19.110319], [1.180002, 3.665843, 0.466273], [3.448065, 9.790112, 0.276966], [1.17308, 6.590704, 1.179464], [3.560502, 2.047712, 0.992145], [1.112696, 9.395197, 1.899896], [3.487287, 4.941457, 1.560329], [1.302617, 1.639891, 2.668044], [3.443944, 7.752135, 2.375223], [1.15085, 4.521142, 3.132714], [3.408698, 0.041954, 3.113606], [1.053214, 7.25792, 4.042215], [3.797984, 2.856205, 3.691369], [0.913919, -0.411443, 4.625706], [3.143671, 5.72153, 4.408831], [9.289237, 2.74385, 14.227976], [3.137008, -2.68095, 14.416452], [8.80092, 5.309352, 13.463506], [2.088476, 0.915962, 13.741831], [9.511473, -2.547679, 12.834241], [2.139199, 3.731263, 13.115175], [9.074408, 0.461045, 12.295574], [2.132591, 6.426128, 12.13532], [9.183609, 3.495324, 11.356251], [2.4187, -1.322101, 11.699723], [9.126193, 6.14458, 10.495931], [2.25557, 1.744101, 10.924318], [9.244525, -1.670227, 10.001298], [2.258017, 4.496595, 10.120074], [9.173761, 1.293378, 9.285398], [2.154293, 7.388163, 9.41224], [9.232829, 4.050092, 8.52247], [2.276624, -0.358361, 9.008066], [9.028162, 6.950741, 7.742623], [2.25367, 2.403981, 8.108788], [9.229571, -0.763799, 7.400204], [2.289715, 5.318266, 7.360663], [9.285585, 1.952979, 6.404733], [1.887481, 8.145982, 6.735377], [9.453934, 4.889479, 5.82192], [2.566764, 0.408356, 6.095311], [8.181183, 8.413483, 5.085892], [2.173731, 3.090157, 5.40147], [3.654007, -0.011331, 15.130725], [5.879258, 6.066302, 14.921897], [2.965172, 2.870037, 15.857406], [5.657894, -1.642571, 15.581834], [3.376849, 5.70427, 16.436032], [5.599623, 1.173281, 16.459992], [3.294366, -2.04725, 17.208094], [5.45628, 4.063596, 16.917591], [3.267103, 0.760566, 18.007071], [5.645368, -3.715043, 17.690903], [3.205051, 3.665144, 18.581749], [5.595855, -0.898845, 18.400044], [3.313687, -4.094851, 19.308658], [5.571727, 2.045713, 19.118328], [5.821787, 3.649291, 0.498484], [8.086303, 9.791626, 0.276259], [5.810988, 6.597614, 1.194929], [8.20152, 2.051595, 0.988554], [5.750041, 9.388781, 1.915846], [8.121711, 4.948344, 1.561123], [5.941533, 1.635365, 2.675354], [8.086453, 7.752874, 2.376282], [5.789061, 4.522463, 3.14425], [8.046602, 0.045041, 3.115399], [5.69008, 7.259128, 4.044191], [8.428809, 2.861064, 3.687559], [5.548803, -0.410294, 4.63771], [7.77819, 5.724561, 4.415883], [4.589389, 2.595085, 14.136595], [7.843742, -2.696988, 14.465461], [4.20266, 5.30441, 13.454807], [6.399203, 0.719422, 13.856551], [4.865861, -2.420839, 12.821011], [6.780794, 3.675299, 13.097342], [4.485773, 0.41862, 12.089634], [6.813175, 6.452883, 12.152366], [4.508619, 3.371705, 11.392489], [6.904473, -1.321112, 11.687542], [4.491696, 6.138263, 10.549677], [6.728413, 1.747906, 10.9429], [4.604146, -1.633895, 10.078197], [6.879741, 4.472892, 10.157536], [4.529898, 1.294193, 9.334164], [6.78267, 7.383561, 9.418026], [4.600371, 4.057219, 8.528867], [6.900521, -0.363514, 9.02412], [4.395108, 6.941084, 7.759358], [6.898077, 2.395732, 8.120092], [4.59279, -0.777187, 7.395842], [6.927586, 5.315029, 7.374714], [4.645986, 1.949821, 6.414743], [6.527152, 8.142866, 6.740417], [4.816485, 4.88923, 5.830105], [7.203118, 0.414507, 6.101504], [3.549252, 8.406604, 5.093382], [6.808994, 3.092372, 5.410599]]}, "relaxed_by_dft_angstrom": {"symbols": ["Ti", "Ti", "Ti", "Ti", "Ti", "Ti", "Ti", "Ti", "Ti", "Ti", "Ti", "Ti", "Ti", "Ti", "Ti", "Ti", "Ti", "Ti", "Ti", "Ti", "Ti", "Ti", "Ti", "Ti", "Ti", "Ti", "Ti", "Ti", "Ti", "Ti", "Ti", "Ti", "Ti", "Ti", "K", "Ti", "Ti", "Ti", "Ti", "Ti", "Ti", "Ti", "Ti", "Ti", "Ti", "Ti", "Ti", "Ti", "Ti", "Ti", "Ti", "Ti", "Ti", "Ti", "Ti", "Ti", "Ti", "Ti", "Ti", "Ti", "Ti", "Ti", "Ti", "Ti", "Ti", "Ti", "Ti", "Ti", "Ti", "Ti", "Ti", "Ti", "Ti", "Ti", "Ti", "Ti", "Ti", "Ti", "Ti", "Ti", "Ti", "Ti", "Ti", "Ti", "Ti", "Ti", "Ti", "Ti", "Ti", "Ti", "Ti", "Ti", "Ti", "Ti", "Ti", "Ti", "Ti", "Ti", "Ti", "Ti", "Ti", "Ti", "Ti", "Ti", "Ti", "Ti", "Ti", "Ti", "Ti", "Ti", "Ti", "Ti"], "cell": [[9.2738, 0.0, 0.0], [0.0, 10.582654, 0.0], [2.086605, -4.938572, 19.524311]], "positions": [[8.098643, -0.031481, 15.402793], [10.483403, 6.113222, 14.940856], [7.563429, 2.842348, 15.833803], [10.316021, -1.537858, 15.5398], [8.001308, 5.648543, 16.464507], [10.2011, 1.231949, 16.432961], [7.961155, -2.099453, 17.244845], [10.101418, 4.071364, 16.936535], [7.927231, 0.776707, 18.069043], [10.30221, -3.692114, 17.67321], [7.845079, 3.638173, 18.596181], [10.228046, -0.878295, 18.379483], [7.956988, -4.115667, 19.323979], [10.24255, 2.044954, 19.120267], [1.180544, 3.656223, 0.461875], [3.451389, 9.787795, 0.291481], [1.176093, 6.583002, 1.193347], [3.562403, 2.042934, 0.997332], [1.107647, 9.385091, 1.909025], [3.487549, 4.929661, 1.565521], [1.298171, 1.635362, 2.664705], [3.441054, 7.745951, 2.387059], [1.151397, 4.510861, 3.133382], [3.399853, 0.03638, 3.118343], [1.050752, 7.256025, 4.063118], [3.792074, 2.848507, 3.694857], [0.909171, -0.409681, 4.633156], [3.150763, 5.715641, 4.398382], [9.338047, 2.762661, 14.277617], [3.13325, -2.671456, 14.400548], [8.782479, 5.307596, 13.462278], [2.185135, 1.075726, 13.732425], [9.470208, -2.61001, 12.770396], [2.129943, 3.812046, 13.116161], [9.050716, 0.406915, 12.461285], [2.179922, 6.452867, 12.117574], [9.19996, 3.457467, 11.348218], [2.376608, -1.319219, 11.685112], [9.14123, 6.110317, 10.504017], [2.200304, 1.716291, 10.914021], [9.21353, -1.650121, 10.003274], [2.274842, 4.505338, 10.089936], [9.182151, 1.272849, 9.289702], [2.148548, 7.379018, 9.407164], [9.237828, 4.061523, 8.518752], [2.281071, -0.363236, 8.986982], [9.038479, 6.948909, 7.731253], [2.263318, 2.418422, 8.104639], [9.215891, -0.757388, 7.404872], [2.298235, 5.319593, 7.348012], [9.286718, 1.960416, 6.404486], [1.904102, 8.151292, 6.748986], [9.450989, 4.881741, 5.820467], [2.566754, 0.409879, 6.091986], [8.180095, 8.413888, 5.095128], [2.168941, 3.081751, 5.392922], [3.620165, -0.00858, 15.166558], [5.873453, 6.083584, 14.925696], [2.956181, 2.873616, 15.856619], [5.66908, -1.630801, 15.603453], [3.387232, 5.683242, 16.426076], [5.569634, 1.197357, 16.473619], [3.309868, -2.055787, 17.190307], [5.47617, 4.070554, 16.937672], [3.281962, 0.757004, 18.019859], [5.650561, -3.707663, 17.702608], [3.220444, 3.657836, 18.584237], [5.600488, -0.903648, 18.401929], [3.313895, -4.101725, 19.31336], [5.580569, 2.0359, 19.134785], [5.823335, 3.646201, 0.494289], [8.090082, 9.78551, 0.279548], [5.816777, 6.590641, 1.206049], [8.20195, 2.04786, 0.986292], [5.746415, 9.381778, 1.922661], [8.125239, 4.936651, 1.561222], [5.938752, 1.630515, 2.668922], [8.085718, 7.747329, 2.386837], [5.790971, 4.514746, 3.147214], [8.042316, 0.040141, 3.116529], [5.691131, 7.25978, 4.061816], [8.420506, 2.855059, 3.689152], [5.540466, -0.403057, 4.635217], [7.783115, 5.719873, 4.409822], [4.602928, 2.665593, 14.142475], [7.837605, -2.703349, 14.471296], [4.223534, 5.337555, 13.420571], [6.322984, 0.733905, 13.878564], [4.874321, -2.402856, 12.83947], [6.742627, 3.71479, 13.072617], [4.487233, 0.400148, 12.038323], [6.815017, 6.479343, 12.134664], [4.489911, 3.339039, 11.389099], [6.906062, -1.305119, 11.677914], [4.509499, 6.124882, 10.53394], [6.757578, 1.735869, 10.931022], [4.579512, -1.669267, 10.062098], [6.876331, 4.457527, 10.176772], [4.531819, 1.306015, 9.321796], [6.790276, 7.354278, 9.4161], [4.624838, 4.057013, 8.510956], [6.856317, -0.373805, 8.995997], [4.404154, 6.936105, 7.762735], [6.910888, 2.388544, 8.118648], [4.579975, -0.777918, 7.374927], [6.935804, 5.315142, 7.372029], [4.650378, 1.954312, 6.418393], [6.542528, 8.146038, 6.751415], [4.813597, 4.890307, 5.830729], [7.200018, 0.416415, 6.093918], [3.54613, 8.399946, 5.091633], [6.80343, 3.0889, 5.408725]]}}, {"cell": "clean (10-11) twin boundary", "k_mesh": [4, 6, 1], "energy_eV": -210366.14538684112, "stress_GPa": [[1.9174, 0.0083, -0.1148], [0.0083, -0.379, 0.297], [-0.1148, 0.297, -0.4918]], "total_site_moment_bohr_magnetons": 0.0, "start_made_by": "relaxation in the learned potential PET-MAD", "start_angstrom": {"symbols": ["Ti", "Ti", "Ti", "Ti", "Ti", "Ti", "Ti", "Ti", "Ti", "Ti", "Ti", "Ti", "Ti", "Ti", "Ti", "Ti", "Ti", "Ti", "Ti", "Ti", "Ti", "Ti", "Ti", "Ti", "Ti", "Ti", "Ti", "Ti", "Ti", "Ti", "Ti", "Ti", "Ti", "Ti", "Ti", "Ti", "Ti", "Ti", "Ti", "Ti", "Ti", "Ti", "Ti", "Ti", "Ti", "Ti", "Ti", "Ti", "Ti", "Ti", "Ti", "Ti", "Ti", "Ti", "Ti", "Ti", "Ti", "Ti", "Ti", "Ti", "Ti", "Ti", "Ti", "Ti", "Ti", "Ti", "Ti", "Ti", "Ti", "Ti", "Ti", "Ti", "Ti", "Ti", "Ti", "Ti", "Ti", "Ti", "Ti", "Ti", "Ti", "Ti", "Ti", "Ti"], "cell": [[8.8053, -0.0, 0.0], [-1.46755, 5.287906, 0.0], [-0.073378, 0.969449, 31.313173]], "positions": [[3.486124, 5.436102, 23.640529], [3.490704, 1.723911, 25.576501], [2.013436, 4.234139, 25.853377], [0.542851, 2.951038, 27.968863], [3.483304, 5.728514, 27.950425], [2.016021, 4.259084, 30.094539], [0.551189, 1.717879, 30.318815], [3.560421, 4.540173, 1.024664], [2.095589, 1.998968, 1.24894], [0.628306, 0.529538, 3.393053], [3.568759, 3.307015, 3.374616], [2.098174, 2.023913, 5.490102], [3.556006, 4.534141, 5.766978], [0.625486, 0.82195, 7.702949], [2.029194, 2.969499, 23.308551], [0.556047, 1.35005, 21.420337], [3.504996, 4.187497, 21.060325], [2.030999, 2.549173, 19.199311], [2.048123, 5.394744, 18.825165], [3.50841, 3.748591, 16.974285], [2.059592, 1.309107, 16.595718], [2.052018, 4.948945, 14.74776], [0.6032, 2.509461, 14.369194], [2.063487, 0.863308, 12.518314], [2.080611, 3.708879, 12.144168], [0.606614, 2.070555, 10.283154], [3.555563, 4.908002, 9.923141], [2.082416, 3.288553, 8.034928], [6.421224, 5.436102, 23.640529], [6.425804, 1.723911, 25.576501], [4.948536, 4.234139, 25.853377], [3.477951, 2.951038, 27.968863], [6.418404, 5.728514, 27.950425], [4.951121, 4.259084, 30.094539], [3.486289, 1.717879, 30.318815], [6.495521, 4.540173, 1.024664], [5.030689, 1.998968, 1.24894], [3.563406, 0.529538, 3.393053], [6.503859, 3.307015, 3.374616], [5.033274, 2.023913, 5.490102], [6.491106, 4.534141, 5.766978], [3.560586, 0.82195, 7.702949], [4.964294, 2.969499, 23.308551], [3.491147, 1.35005, 21.420337], [6.440096, 4.187497, 21.060325], [4.966099, 2.549173, 19.199311], [4.983223, 5.394744, 18.825165], [6.44351, 3.748591, 16.974285], [4.994692, 1.309107, 16.595718], [4.987118, 4.948945, 14.74776], [3.5383, 2.509461, 14.369194], [4.998587, 0.863308, 12.518314], [5.015711, 3.708879, 12.144168], [3.541714, 2.070555, 10.283154], [6.490663, 4.908002, 9.923141], [5.017516, 3.288553, 8.034928], [0.551024, 5.436102, 23.640529], [0.555604, 1.723911, 25.576501], [-0.921664, 4.234139, 25.853377], [6.413051, 2.951038, 27.968863], [0.548204, 5.728514, 27.950425], [-0.919079, 4.259084, 30.094539], [6.421389, 1.717879, 30.318815], [0.625321, 4.540173, 1.024664], [7.965789, 1.998968, 1.24894], [6.498506, 0.529538, 3.393053], [0.633659, 3.307015, 3.374616], [7.968374, 2.023913, 5.490102], [0.620906, 4.534141, 5.766978], [6.495686, 0.82195, 7.702949], [7.899394, 2.969499, 23.308551], [6.426247, 1.35005, 21.420337], [0.569896, 4.187497, 21.060325], [7.901199, 2.549173, 19.199311], [-0.886977, 5.394744, 18.825165], [0.57331, 3.748591, 16.974285], [7.929792, 1.309107, 16.595718], [-0.883082, 4.948945, 14.74776], [6.4734, 2.509461, 14.369194], [7.933687, 0.863308, 12.518314], [-0.854489, 3.708879, 12.144168], [6.476814, 2.070555, 10.283154], [0.620463, 4.908002, 9.923141], [-0.852684, 3.288553, 8.034928]]}, "relaxed_by_dft_angstrom": {"symbols": ["Ti", "Ti", "Ti", "Ti", "Ti", "Ti", "Ti", "Ti", "Ti", "Ti", "Ti", "Ti", "Ti", "Ti", "Ti", "Ti", "Ti", "Ti", "Ti", "Ti", "Ti", "Ti", "Ti", "Ti", "Ti", "Ti", "Ti", "Ti", "Ti", "Ti", "Ti", "Ti", "Ti", "Ti", "Ti", "Ti", "Ti", "Ti", "Ti", "Ti", "Ti", "Ti", "Ti", "Ti", "Ti", "Ti", "Ti", "Ti", "Ti", "Ti", "Ti", "Ti", "Ti", "Ti", "Ti", "Ti", "Ti", "Ti", "Ti", "Ti", "Ti", "Ti", "Ti", "Ti", "Ti", "Ti", "Ti", "Ti", "Ti", "Ti", "Ti", "Ti", "Ti", "Ti", "Ti", "Ti", "Ti", "Ti", "Ti", "Ti", "Ti", "Ti", "Ti", "Ti"], "cell": [[8.8053, 0.0, 0.0], [-1.46755, 5.287906, 0.0], [-0.073378, 0.969449, 31.313173]], "positions": [[3.495286, 5.414456, 23.63594], [3.494652, 1.707471, 25.536297], [2.023453, 4.215751, 25.852533], [0.554068, 2.956346, 27.962268], [3.489871, 5.748814, 27.931642], [2.02027, 4.261156, 30.074581], [0.552258, 1.728696, 30.354635], [3.559352, 4.529356, 0.988843], [2.09134, 1.996896, 1.268897], [0.621739, 0.509238, 3.411836], [3.557542, 3.301706, 3.381211], [2.088157, 2.042301, 5.490946], [3.552058, 4.550581, 5.807181], [0.616324, 0.843596, 7.707539], [2.031868, 2.946477, 23.2965], [0.565775, 1.336462, 21.414758], [3.506016, 4.17412, 21.056302], [2.039961, 2.541914, 19.194436], [2.046486, 5.387071, 18.822816], [3.515363, 3.746804, 16.9704], [2.055124, 1.305577, 16.597514], [2.056486, 4.952475, 14.745965], [0.596247, 2.511248, 14.373079], [2.065124, 0.870981, 12.520663], [2.071649, 3.716138, 12.149042], [0.605594, 2.083932, 10.287177], [3.545835, 4.92159, 9.92872], [2.079742, 3.311575, 8.046978], [6.430386, 5.414456, 23.63594], [6.429752, 1.707471, 25.536297], [4.958553, 4.215751, 25.852533], [3.489168, 2.956346, 27.962268], [6.424971, 5.748814, 27.931642], [4.95537, 4.261156, 30.074581], [3.487358, 1.728696, 30.354635], [6.494452, 4.529356, 0.988843], [5.02644, 1.996896, 1.268897], [3.556839, 0.509238, 3.411836], [6.492642, 3.301706, 3.381211], [5.023257, 2.042301, 5.490946], [6.487158, 4.550581, 5.807181], [3.551424, 0.843596, 7.707539], [4.966968, 2.946477, 23.2965], [3.500875, 1.336462, 21.414758], [6.441116, 4.17412, 21.056302], [4.975061, 2.541914, 19.194436], [4.981586, 5.387071, 18.822816], [6.450463, 3.746804, 16.9704], [4.990224, 1.305577, 16.597514], [4.991586, 4.952475, 14.745965], [3.531347, 2.511248, 14.373079], [5.000224, 0.870981, 12.520663], [5.006749, 3.716138, 12.149042], [3.540694, 2.083932, 10.287177], [6.480935, 4.92159, 9.92872], [5.014842, 3.311575, 8.046978], [0.560186, 5.414456, 23.63594], [0.559552, 1.707471, 25.536297], [-0.911647, 4.215751, 25.852533], [6.424268, 2.956346, 27.962268], [0.554771, 5.748814, 27.931642], [-0.91483, 4.261156, 30.074581], [6.422458, 1.728696, 30.354635], [0.624252, 4.529356, 0.988843], [7.96154, 1.996896, 1.268897], [6.491939, 0.509238, 3.411836], [0.622442, 3.301706, 3.381211], [7.958357, 2.042301, 5.490946], [0.616958, 4.550581, 5.807181], [6.486524, 0.843596, 7.707539], [7.902068, 2.946477, 23.2965], [6.435975, 1.336462, 21.414758], [0.570916, 4.17412, 21.056302], [7.910161, 2.541914, 19.194436], [-0.888614, 5.387071, 18.822816], [0.580263, 3.746804, 16.9704], [7.925324, 1.305577, 16.597514], [-0.878614, 4.952475, 14.745965], [6.466447, 2.511248, 14.373079], [7.935324, 0.870981, 12.520663], [-0.863451, 3.716138, 12.149042], [6.475794, 2.083932, 10.287177], [0.610735, 4.92159, 9.92872], [-0.855358, 3.311575, 8.046978]]}}, {"cell": "(10-11) twin boundary with one K", "site": "in place of one Ti, 0.1 Å from site 1, with like sites only 2.94 Å apart, 13 neighbours at 2.81–3.33 Å and the next at 3.92", "energy_from_the_grain_eV": -0.092, "k_mesh": [4, 6, 1], "energy_eV": -209399.63847791028, "stress_GPa": [[0.3068, 0.0011, -0.1061], [0.0011, -1.4229, 0.2862], [-0.1061, 0.2862, -1.3635]], "total_site_moment_bohr_magnetons": 0.0, "start_made_by": "relaxation in the learned potential PET-MAD", "start_angstrom": {"symbols": ["Ti", "Ti", "Ti", "Ti", "Ti", "Ti", "Ti", "Ti", "Ti", "Ti", "Ti", "Ti", "Ti", "Ti", "Ti", "Ti", "Ti", "Ti", "Ti", "Ti", "Ti", "Ti", "Ti", "Ti", "Ti", "Ti", "Ti", "Ti", "Ti", "Ti", "Ti", "Ti", "Ti", "Ti", "Ti", "Ti", "Ti", "Ti", "Ti", "Ti", "Ti", "Ti", "Ti", "Ti", "Ti", "Ti", "Ti", "Ti", "Ti", "Ti", "Ti", "Ti", "Ti", "Ti", "Ti", "Ti", "Ti", "Ti", "Ti", "Ti", "K", "Ti", "Ti", "Ti", "Ti", "Ti", "Ti", "Ti", "Ti", "Ti", "Ti", "Ti", "Ti", "Ti", "Ti", "Ti", "Ti", "Ti", "Ti", "Ti", "Ti", "Ti", "Ti", "Ti"], "cell": [[8.8053, 0.0, 0.0], [-1.46755, 5.287906, 0.0], [-0.073378, 0.969449, 31.313173]], "positions": [[3.505884, 5.413237, 23.574068], [3.529454, 1.753713, 25.3729], [2.098762, 4.121512, 25.789703], [0.455756, 2.884986, 27.954789], [3.637688, 5.787047, 27.928117], [2.10663, 4.150716, 30.140005], [0.503616, 1.847999, 30.517797], [3.562111, 4.540295, 1.07374], [2.115847, 1.954049, 1.360381], [0.618874, 0.508136, 3.478726], [3.561108, 3.299128, 3.445269], [2.088092, 2.045309, 5.524834], [3.554576, 4.548165, 5.859804], [0.621236, 0.847217, 7.740421], [2.049187, 2.930982, 23.222341], [0.566931, 1.327612, 21.381218], [3.51236, 4.169243, 21.000526], [2.039437, 2.531895, 19.175758], [2.049645, 5.38408, 18.793105], [3.511816, 3.742159, 16.951876], [2.058548, 1.305432, 16.579485], [2.055487, 4.950039, 14.740894], [0.600064, 2.512758, 14.365838], [2.065682, 0.869789, 12.529911], [2.074031, 3.719203, 12.153924], [0.607909, 2.083888, 10.309966], [3.547108, 4.926865, 9.946971], [2.081259, 3.310871, 8.079795], [6.424106, 5.429322, 23.552153], [6.441273, 1.693516, 25.526301], [4.96181, 4.213463, 25.809568], [3.55362, 3.090921, 27.963725], [6.297637, 5.750671, 27.933808], [4.956278, 4.255578, 30.122227], [3.53696, 1.765297, 30.516196], [6.50213, 4.539582, 1.085303], [5.049159, 2.005994, 1.338376], [3.579861, 0.507698, 3.476969], [6.484557, 3.309843, 3.461775], [5.023526, 2.041961, 5.546893], [6.490757, 4.550549, 5.871408], [3.55227, 0.846862, 7.74007], [4.996762, 2.952469, 23.230209], [3.509627, 1.325358, 21.389158], [6.437338, 4.182079, 20.985592], [4.970368, 2.536063, 19.154318], [4.980285, 5.388705, 18.7709], [6.452082, 3.740789, 16.953117], [4.988702, 1.305828, 16.569124], [4.992243, 4.948689, 14.743153], [3.532189, 2.513341, 14.362913], [5.000899, 0.869734, 12.531501], [5.009087, 3.720493, 12.152291], [3.540575, 2.083467, 10.311052], [6.485265, 4.925845, 9.945952], [5.015628, 3.31078, 8.091254], [0.558292, 5.353758, 23.630237], [0.518778, 1.827831, 25.366683], [-0.994364, 4.200769, 25.743649], [6.446397, 3.011946, 27.969909], [0.607771, 5.752502, 27.943742], [-1.00304, 4.236916, 30.185068], [6.430519, 1.714905, 30.383977], [0.627111, 4.449044, 0.972101], [7.922069, 1.999787, 1.360933], [6.486627, 0.508208, 3.488256], [0.624167, 3.319093, 3.429252], [7.965977, 2.044001, 5.531054], [0.618352, 4.551701, 5.850912], [6.489051, 0.848684, 7.74075], [7.860357, 2.961718, 23.211821], [6.426952, 1.332929, 21.347651], [0.572275, 4.176174, 21.007611], [7.9157, 2.535736, 19.166012], [-0.885971, 5.387287, 18.786955], [0.582291, 3.742228, 16.956649], [7.929045, 1.306825, 16.571936], [-0.877139, 4.949125, 14.743842], [6.469066, 2.513343, 14.362139], [7.937585, 0.868923, 12.531608], [-0.859589, 3.719025, 12.154546], [6.479203, 2.083381, 10.313022], [0.613669, 4.924763, 9.946951], [-0.850755, 3.312039, 8.083225]]}, "relaxed_by_dft_angstrom": {"symbols": ["Ti", "Ti", "Ti", "Ti", "Ti", "Ti", "Ti", "Ti", "Ti", "Ti", "Ti", "Ti", "Ti", "Ti", "Ti", "Ti", "Ti", "Ti", "Ti", "Ti", "Ti", "Ti", "Ti", "Ti", "Ti", "Ti", "Ti", "Ti", "Ti", "Ti", "Ti", "Ti", "Ti", "Ti", "Ti", "Ti", "Ti", "Ti", "Ti", "Ti", "Ti", "Ti", "Ti", "Ti", "Ti", "Ti", "Ti", "Ti", "Ti", "Ti", "Ti", "Ti", "Ti", "Ti", "Ti", "Ti", "Ti", "Ti", "Ti", "Ti", "K", "Ti", "Ti", "Ti", "Ti", "Ti", "Ti", "Ti", "Ti", "Ti", "Ti", "Ti", "Ti", "Ti", "Ti", "Ti", "Ti", "Ti", "Ti", "Ti", "Ti", "Ti", "Ti", "Ti"], "cell": [[8.8053, 0.0, 0.0], [-1.46755, 5.287906, 0.0], [-0.073378, 0.969449, 31.313173]], "positions": [[3.486928, 5.413313, 23.570235], [3.54205, 1.743178, 25.427571], [2.137848, 4.138671, 25.779584], [0.481466, 2.825998, 27.957062], [3.626484, 5.781609, 27.923637], [2.147974, 4.177985, 30.166192], [0.496599, 1.868101, 30.468823], [3.550308, 4.537069, 1.070357], [2.117046, 1.964911, 1.343532], [0.615947, 0.52049, 3.466946], [3.555538, 3.301762, 3.432819], [2.084451, 2.05495, 5.514334], [3.549219, 4.557192, 5.852152], [0.615053, 0.854665, 7.730499], [2.055226, 2.917113, 23.24434], [0.566787, 1.332841, 21.373929], [3.507336, 4.161369, 21.010335], [2.036646, 2.5306, 19.178507], [2.050369, 5.379133, 18.79991], [3.518155, 3.74293, 16.959143], [2.05823, 1.306647, 16.583191], [2.054518, 4.951936, 14.741462], [0.596569, 2.513003, 14.366475], [2.065122, 0.875022, 12.526355], [2.070282, 3.723353, 12.152819], [0.60377, 2.09027, 10.304906], [3.541998, 4.932623, 9.942516], [2.076624, 3.318589, 8.072284], [6.459375, 5.418077, 23.57327], [6.445526, 1.702998, 25.503448], [4.965883, 4.189534, 25.82364], [3.548081, 3.040725, 27.969316], [6.304798, 5.739668, 27.932775], [4.960306, 4.23705, 30.114368], [3.541948, 1.763725, 30.46745], [6.515127, 4.539613, 1.067071], [5.03809, 2.029976, 1.319698], [3.572166, 0.514797, 3.463164], [6.48596, 3.314433, 3.439733], [5.018727, 2.052186, 5.535246], [6.485192, 4.559277, 5.856517], [3.547063, 0.854062, 7.732271], [4.98991, 2.975639, 23.253124], [3.523051, 1.33138, 21.386791], [6.442855, 4.165176, 21.006937], [4.975986, 2.538229, 19.159098], [4.983851, 5.386932, 18.789649], [6.450248, 3.741995, 16.959184], [4.989139, 1.301633, 16.575527], [4.994479, 4.9527, 14.742022], [3.530804, 2.515103, 14.366556], [4.999766, 0.874443, 12.529617], [5.005341, 3.72313, 12.151297], [3.537353, 2.090512, 10.305718], [6.480263, 4.931689, 9.941802], [5.011083, 3.320253, 8.082411], [0.558093, 5.346495, 23.640649], [0.519997, 1.833616, 25.433678], [-1.008248, 4.198776, 25.745718], [6.436725, 2.983222, 27.967769], [0.609515, 5.634681, 27.965514], [-1.024272, 4.254705, 30.195313], [6.433069, 1.723577, 30.397364], [0.623652, 4.452809, 0.973466], [7.920404, 2.006913, 1.343096], [6.477558, 0.515774, 3.473189], [0.620683, 3.333655, 3.415746], [7.958204, 2.05418, 5.517288], [0.614319, 4.55743, 5.841071], [6.483621, 0.856671, 7.732792], [7.874898, 2.949935, 23.229596], [6.427133, 1.317955, 21.376742], [0.579376, 4.187171, 21.026028], [7.923382, 2.537237, 19.177936], [-0.887207, 5.380538, 18.795024], [0.584425, 3.744926, 16.954433], [7.927963, 1.305824, 16.581843], [-0.876471, 4.951898, 14.745468], [6.467614, 2.515594, 14.366154], [7.935013, 0.874449, 12.527377], [-0.864035, 3.723415, 12.15385], [6.475864, 2.090791, 10.307457], [0.608533, 4.930842, 9.94238], [-0.856236, 3.32052, 8.073404]]}}, {"cell": "(10-11) twin boundary with one K", "site": "in place of one Ti, 0.1 Å from site 8, with like sites only 2.88 Å apart, 12 neighbours at 2.91–3.16 Å and the next at 4.02", "energy_from_the_grain_eV": -0.068, "k_mesh": [4, 6, 1], "energy_eV": -209399.61168576882, "stress_GPa": [[0.8155, 0.0222, -0.0407], [0.0222, -1.4547, 0.303], [-0.0407, 0.303, -1.4081]], "total_site_moment_bohr_magnetons": 0.0, "start_made_by": "relaxation in the learned potential PET-MAD", "start_angstrom": {"symbols": ["Ti", "Ti", "Ti", "Ti", "Ti", "Ti", "Ti", "Ti", "Ti", "Ti", "Ti", "Ti", "Ti", "Ti", "Ti", "Ti", "Ti", "Ti", "Ti", "Ti", "Ti", "Ti", "Ti", "Ti", "Ti", "Ti", "Ti", "Ti", "Ti", "Ti", "Ti", "Ti", "Ti", "Ti", "Ti", "Ti", "Ti", "Ti", "Ti", "Ti", "Ti", "Ti", "Ti", "Ti", "Ti", "Ti", "Ti", "Ti", "Ti", "Ti", "Ti", "Ti", "Ti", "Ti", "Ti", "Ti", "Ti", "Ti", "Ti", "Ti", "Ti", "Ti", "Ti", "Ti", "Ti", "Ti", "Ti", "Ti", "Ti", "Ti", "K", "Ti", "Ti", "Ti", "Ti", "Ti", "Ti", "Ti", "Ti", "Ti", "Ti", "Ti", "Ti", "Ti"], "cell": [[8.8053, 0.0, 0.0], [-1.46755, 5.287906, 0.0], [-0.073378, 0.969449, 31.313173]], "positions": [[3.530252, 5.427858, 23.643608], [3.487719, 1.749642, 25.583151], [1.979398, 4.280428, 25.889357], [0.575145, 2.968793, 28.004774], [3.494228, 5.722392, 28.005934], [2.019599, 4.242289, 30.128986], [0.539794, 1.72857, 30.417662], [3.5516, 4.527897, 1.030162], [2.092053, 1.988916, 1.317732], [0.620534, 0.507079, 3.440315], [3.552615, 3.303109, 3.411362], [2.085326, 2.04147, 5.503903], [3.553166, 4.546571, 5.828831], [0.616711, 0.843522, 7.711193], [2.150519, 2.980748, 23.325594], [0.669423, 1.264131, 21.323597], [3.520839, 4.150955, 21.045372], [2.053458, 2.539611, 19.129713], [2.087255, 5.396056, 18.783232], [3.516534, 3.744119, 16.914222], [2.066812, 1.301721, 16.548777], [2.060178, 4.947537, 14.709645], [0.60095, 2.509646, 14.350077], [2.066773, 0.868037, 12.504927], [2.072086, 3.716103, 12.124518], [0.606671, 2.081622, 10.281388], [3.547146, 4.922743, 9.918485], [2.080246, 3.308292, 8.054258], [6.316853, 5.410547, 23.702429], [6.340399, 1.67515, 25.676102], [4.959935, 4.233009, 25.848093], [3.481435, 2.935969, 28.004221], [6.412351, 5.779243, 27.967077], [4.953956, 4.262629, 30.128631], [3.492684, 1.724876, 30.400512], [6.490187, 4.52645, 1.033651], [5.019032, 1.993898, 1.314598], [3.557931, 0.506275, 3.445877], [6.486566, 3.30365, 3.413642], [5.022882, 2.039642, 5.507026], [6.486488, 4.547501, 5.82842], [3.550749, 0.843947, 7.710347], [4.885935, 2.93056, 23.334642], [3.513041, 1.331672, 21.389419], [6.407914, 4.284402, 20.959967], [4.999971, 2.56021, 19.119509], [4.964831, 5.390748, 18.754618], [6.459785, 3.74155, 16.928376], [4.99166, 1.30992, 16.539292], [5.003028, 4.949404, 14.719652], [3.535712, 2.512619, 14.330777], [5.004875, 0.866609, 12.504136], [5.010601, 3.717896, 12.126122], [3.542958, 2.080144, 10.283527], [6.484008, 4.921811, 9.920872], [5.016111, 3.307696, 8.056231], [0.634393, 5.569714, 23.636169], [0.634599, 1.59946, 25.654209], [-0.902412, 4.237057, 26.021039], [6.378829, 2.973205, 28.024378], [0.542234, 5.742907, 28.022088], [-0.931947, 4.257877, 30.110731], [6.414427, 1.730741, 30.417199], [0.62338, 4.520643, 1.016403], [7.957989, 1.996525, 1.308474], [6.492264, 0.50814, 3.44111], [0.61579, 3.304155, 3.406843], [7.956894, 2.040172, 5.504906], [0.615394, 4.54761, 5.824692], [6.487196, 0.843712, 7.712817], [7.955203, 2.963866, 23.291605], [6.361986, 1.297546, 21.282442], [0.637079, 4.210462, 20.9094], [7.914418, 2.490891, 19.198164], [-0.87852, 5.36452, 18.769482], [0.601269, 3.744763, 16.951483], [7.934706, 1.308405, 16.56122], [-0.873321, 4.946488, 14.728679], [6.472755, 2.511009, 14.338838], [7.942196, 0.867787, 12.506156], [-0.857847, 3.716558, 12.133191], [6.479781, 2.080603, 10.284962], [0.610995, 4.922381, 9.919862], [-0.854156, 3.308766, 8.052889]]}, "relaxed_by_dft_angstrom": {"symbols": ["Ti", "Ti", "Ti", "Ti", "Ti", "Ti", "Ti", "Ti", "Ti", "Ti", "Ti", "Ti", "Ti", "Ti", "Ti", "Ti", "Ti", "Ti", "Ti", "Ti", "Ti", "Ti", "Ti", "Ti", "Ti", "Ti", "Ti", "Ti", "Ti", "Ti", "Ti", "Ti", "Ti", "Ti", "Ti", "Ti", "Ti", "Ti", "Ti", "Ti", "Ti", "Ti", "Ti", "Ti", "Ti", "Ti", "Ti", "Ti", "Ti", "Ti", "Ti", "Ti", "Ti", "Ti", "Ti", "Ti", "Ti", "Ti", "Ti", "Ti", "Ti", "Ti", "Ti", "Ti", "Ti", "Ti", "Ti", "Ti", "Ti", "Ti", "K", "Ti", "Ti", "Ti", "Ti", "Ti", "Ti", "Ti", "Ti", "Ti", "Ti", "Ti", "Ti", "Ti"], "cell": [[8.8053, 0.0, 0.0], [-1.46755, 5.287906, 0.0], [-0.073378, 0.969449, 31.313173]], "positions": [[3.540305, 5.396304, 23.658168], [3.491569, 1.720008, 25.58459], [1.96529, 4.262379, 25.899726], [0.57587, 2.955546, 27.995374], [3.48261, 5.715387, 27.982351], [2.023492, 4.250848, 30.136389], [0.542757, 1.741185, 30.403196], [3.548345, 4.535541, 1.032156], [2.089579, 1.991747, 1.314268], [0.613672, 0.517155, 3.438997], [3.552539, 3.309523, 3.408501], [2.082983, 2.050723, 5.499584], [3.55088, 4.554859, 5.825095], [0.613363, 0.85135, 7.705443], [2.155619, 2.976716, 23.305869], [0.70718, 1.291684, 21.324701], [3.534038, 4.144291, 21.042027], [2.053352, 2.544978, 19.115419], [2.089469, 5.41735, 18.788904], [3.513671, 3.736115, 16.926124], [2.061934, 1.293373, 16.546709], [2.063852, 4.953607, 14.704061], [0.599547, 2.510115, 14.348781], [2.067902, 0.872517, 12.506263], [2.068367, 3.716837, 12.122178], [0.602131, 2.087196, 10.277109], [3.545057, 4.929229, 9.916421], [2.076034, 3.316578, 8.052145], [6.282616, 5.382621, 23.733229], [6.341778, 1.652864, 25.693447], [4.948412, 4.222124, 25.868629], [3.482574, 2.945441, 28.006989], [6.395869, 5.757243, 27.984704], [4.949196, 4.271842, 30.130121], [3.494342, 1.730776, 30.397307], [6.493131, 4.536274, 1.029716], [5.016262, 2.003933, 1.30982], [3.552764, 0.515849, 3.439047], [6.488248, 3.310253, 3.407714], [5.01916, 2.047681, 5.501158], [6.481972, 4.555466, 5.824057], [3.54605, 0.850921, 7.706193], [4.890935, 2.900059, 23.338369], [3.519605, 1.305202, 21.397874], [6.410898, 4.323018, 20.981085], [5.024901, 2.557101, 19.135237], [4.966137, 5.38636, 18.755936], [6.462337, 3.74715, 16.916402], [4.995259, 1.301104, 16.550529], [5.007939, 4.953864, 14.724713], [3.536814, 2.516373, 14.335342], [4.999459, 0.87066, 12.501637], [5.007255, 3.722273, 12.129641], [3.542708, 2.087912, 10.279391], [6.478664, 4.926984, 9.916803], [5.011921, 3.315794, 8.050045], [0.656483, 5.536119, 23.601239], [0.641401, 1.53088, 25.660429], [-0.89967, 4.179633, 26.056807], [6.376328, 2.974047, 28.036526], [0.555731, 5.732878, 28.034795], [-0.932886, 4.265952, 30.09727], [6.406976, 1.735388, 30.414902], [0.621477, 4.524111, 1.009868], [7.956641, 2.00772, 1.296804], [6.48883, 0.518104, 3.433059], [0.615109, 3.311424, 3.401332], [7.952645, 2.049513, 5.501511], [0.612617, 4.555796, 5.819568], [6.483739, 0.852183, 7.709804], [7.97123, 2.967629, 23.324635], [6.353322, 1.334797, 21.286024], [0.642194, 4.192031, 20.909335], [7.910263, 2.481963, 19.184598], [-0.866218, 5.357361, 18.768226], [0.61159, 3.748474, 16.946209], [7.939267, 1.320897, 16.565561], [-0.878689, 4.946878, 14.724379], [6.467389, 2.509761, 14.336929], [7.942148, 0.873539, 12.498403], [-0.860175, 3.722178, 12.130198], [6.476152, 2.087082, 10.28467], [0.608004, 4.929794, 9.919526], [-0.856029, 3.317428, 8.049681]]}}, {"cell": "(10-11) twin boundary with one K", "site": "in place of one Ti, 0.1 Å from site 4, with like sites only 2.94 Å apart, 12 neighbours at 2.80–3.26 Å and the next at 3.93", "energy_from_the_grain_eV": -0.062, "k_mesh": [4, 6, 1], "energy_eV": -209399.60741434662, "stress_GPa": [[0.6534, -0.0489, -0.0579], [-0.0489, -1.3892, 0.341], [-0.0579, 0.341, -1.3822]], "total_site_moment_bohr_magnetons": 0.0, "start_made_by": "relaxation in the learned potential PET-MAD", "start_angstrom": {"symbols": ["Ti", "Ti", "Ti", "Ti", "Ti", "Ti", "Ti", "Ti", "Ti", "Ti", "Ti", "Ti", "Ti", "Ti", "Ti", "Ti", "Ti", "Ti", "Ti", "Ti", "Ti", "Ti", "Ti", "Ti", "Ti", "Ti", "Ti", "Ti", "Ti", "K", "Ti", "Ti", "Ti", "Ti", "Ti", "Ti", "Ti", "Ti", "Ti", "Ti", "Ti", "Ti", "Ti", "Ti", "Ti", "Ti", "Ti", "Ti", "Ti", "Ti", "Ti", "Ti", "Ti", "Ti", "Ti", "Ti", "Ti", "Ti", "Ti", "Ti", "Ti", "Ti", "Ti", "Ti", "Ti", "Ti", "Ti", "Ti", "Ti", "Ti", "Ti", "Ti", "Ti", "Ti", "Ti", "Ti", "Ti", "Ti", "Ti", "Ti", "Ti", "Ti", "Ti", "Ti"], "cell": [[8.8053, 0.0, 0.0], [-1.46755, 5.287906, 0.0], [-0.073378, 0.969449, 31.313173]], "positions": [[3.395961, 5.361418, 23.499355], [3.411093, 1.703812, 25.579274], [2.049104, 4.236549, 25.851879], [0.537364, 3.004689, 28.010506], [3.409957, 5.758616, 28.069165], [1.999759, 4.265866, 30.143872], [0.542397, 1.738594, 30.403991], [3.554328, 4.536805, 1.024938], [2.082948, 2.003497, 1.327967], [0.618429, 0.517161, 3.452112], [3.553027, 3.31471, 3.413568], [2.086688, 2.047332, 5.514588], [3.549531, 4.555073, 5.832271], [0.615386, 0.848059, 7.723359], [2.045459, 2.910097, 23.288679], [0.57429, 1.32277, 21.354072], [3.486845, 4.167703, 20.986951], [2.038878, 2.52991, 19.140301], [2.046419, 5.381505, 18.765159], [3.528266, 3.735749, 16.947899], [2.059397, 1.299554, 16.557566], [2.062239, 4.943123, 14.731138], [0.596877, 2.506132, 14.349765], [2.068846, 0.8651, 12.517773], [2.074216, 3.714937, 12.140953], [0.607685, 2.082351, 10.295089], [3.546915, 4.922825, 9.934183], [2.081239, 3.312256, 8.064065], [6.548263, 5.313116, 23.545704], [6.475229, 1.671924, 25.482384], [4.842008, 4.184538, 25.936672], [3.46231, 2.985133, 27.98554], [6.493506, 5.711779, 28.027827], [4.971188, 4.260418, 30.103713], [3.47449, 1.739363, 30.419614], [6.486327, 4.547871, 1.050654], [5.027964, 2.006359, 1.313321], [3.558826, 0.518345, 3.444898], [6.483746, 3.310747, 3.420599], [5.019251, 2.048069, 5.517436], [6.486404, 4.554102, 5.838335], [3.551502, 0.847079, 7.724126], [4.92514, 3.054941, 23.200185], [3.525917, 1.343526, 21.338972], [6.455165, 4.135556, 21.003242], [4.984718, 2.524591, 19.15624], [4.992059, 5.379596, 18.792943], [6.456312, 3.732515, 16.956475], [4.997573, 1.297519, 16.56639], [4.999166, 4.944085, 14.732876], [3.535884, 2.507491, 14.353085], [5.004689, 0.86581, 12.519056], [5.01033, 3.714717, 12.143151], [3.542573, 2.081457, 10.295504], [6.481045, 4.923284, 9.931328], [5.013902, 3.312666, 8.064349], [0.572066, 5.394939, 23.624499], [0.680563, 1.744963, 25.566776], [-0.849978, 4.342082, 25.877417], [6.439493, 3.017277, 28.071194], [0.551999, 5.778645, 28.002709], [-0.933773, 4.265849, 30.137994], [6.425029, 1.738622, 30.39537], [0.620897, 4.54113, 1.04325], [7.956132, 2.007575, 1.326422], [6.490695, 0.517583, 3.450513], [0.615388, 3.314232, 3.424536], [7.955829, 2.047072, 5.51726], [0.616493, 4.554634, 5.840249], [6.484398, 0.847453, 7.722095], [7.974111, 2.970288, 23.158578], [6.440766, 1.265882, 21.433492], [0.610478, 4.17339, 21.025591], [7.932874, 2.528199, 19.177672], [-0.875065, 5.371688, 18.778172], [0.583618, 3.734036, 16.934191], [7.93057, 1.295249, 16.577963], [-0.877123, 4.944781, 14.730722], [6.473055, 2.506161, 14.360006], [7.937043, 0.866356, 12.51466], [-0.862704, 3.715005, 12.14126], [6.47694, 2.082422, 10.292952], [0.611043, 4.922992, 9.932033], [-0.855371, 3.312552, 8.065338]]}, "relaxed_by_dft_angstrom": {"symbols": ["Ti", "Ti", "Ti", "Ti", "Ti", "Ti", "Ti", "Ti", "Ti", "Ti", "Ti", "Ti", "Ti", "Ti", "Ti", "Ti", "Ti", "Ti", "Ti", "Ti", "Ti", "Ti", "Ti", "Ti", "Ti", "Ti", "Ti", "Ti", "Ti", "K", "Ti", "Ti", "Ti", "Ti", "Ti", "Ti", "Ti", "Ti", "Ti", "Ti", "Ti", "Ti", "Ti", "Ti", "Ti", "Ti", "Ti", "Ti", "Ti", "Ti", "Ti", "Ti", "Ti", "Ti", "Ti", "Ti", "Ti", "Ti", "Ti", "Ti", "Ti", "Ti", "Ti", "Ti", "Ti", "Ti", "Ti", "Ti", "Ti", "Ti", "Ti", "Ti", "Ti", "Ti", "Ti", "Ti", "Ti", "Ti", "Ti", "Ti", "Ti", "Ti", "Ti", "Ti"], "cell": [[8.8053, 0.0, 0.0], [-1.46755, 5.287906, 0.0], [-0.073378, 0.969449, 31.313173]], "positions": [[3.362239, 5.406982, 23.492331], [3.391277, 1.679436, 25.624555], [2.050298, 4.218059, 25.831331], [0.554434, 2.997098, 27.994427], [3.403728, 5.73614, 28.133725], [1.994423, 4.270127, 30.157555], [0.553233, 1.711471, 30.385527], [3.557735, 4.528277, 1.019511], [2.073883, 2.008802, 1.324162], [0.613654, 0.523133, 3.449915], [3.557404, 3.313511, 3.410854], [2.084916, 2.053143, 5.509148], [3.547246, 4.559818, 5.828185], [0.611066, 0.855641, 7.717593], [2.063024, 2.900586, 23.281342], [0.564584, 1.343939, 21.334074], [3.493458, 4.172426, 20.985658], [2.038581, 2.524392, 19.156946], [2.052443, 5.370074, 18.773667], [3.538509, 3.742727, 16.951287], [2.062722, 1.304917, 16.563194], [2.057312, 4.946532, 14.729706], [0.595067, 2.505582, 14.345167], [2.069328, 0.871053, 12.510658], [2.072478, 3.720524, 12.139193], [0.604031, 2.088727, 10.293352], [3.54254, 4.930153, 9.930395], [2.078156, 3.319515, 8.059205], [6.587179, 5.366103, 23.518826], [6.471688, 1.589734, 25.528964], [4.822713, 4.117686, 25.951672], [3.437506, 2.985498, 27.990675], [6.507313, 5.691555, 28.071563], [4.977746, 4.241809, 30.115275], [3.46693, 1.738277, 30.41653], [6.490727, 4.54051, 1.041955], [5.029007, 2.001667, 1.300928], [3.55586, 0.520896, 3.440588], [6.486232, 3.311024, 3.415472], [5.016047, 2.053575, 5.512362], [6.482479, 4.558649, 5.831723], [3.547925, 0.853526, 7.718081], [4.931908, 3.11273, 23.237341], [3.562341, 1.352212, 21.343529], [6.471452, 4.1293, 20.993113], [4.984918, 2.535956, 19.137086], [4.998955, 5.398654, 18.800927], [6.451587, 3.735413, 16.953599], [4.995427, 1.29614, 16.561844], [5.000627, 4.948959, 14.721721], [3.532376, 2.511118, 14.355491], [5.002723, 0.871454, 12.517252], [5.005409, 3.717737, 12.136915], [3.537677, 2.088472, 10.289725], [6.478118, 4.930356, 9.927703], [5.010271, 3.319582, 8.061291], [0.578754, 5.371277, 23.635396], [0.665746, 1.763467, 25.559931], [-0.843738, 4.315611, 25.85067], [6.441525, 3.002059, 28.069245], [0.550212, 5.733149, 28.05199], [-0.932146, 4.246349, 30.153286], [6.428039, 1.714817, 30.382908], [0.617545, 4.547191, 1.045447], [7.96172, 1.999946, 1.322416], [6.485791, 0.522385, 3.443769], [0.613511, 3.314689, 3.419103], [7.952798, 2.052923, 5.51392], [0.61322, 4.559293, 5.835289], [6.481274, 0.853493, 7.716537], [7.97177, 2.972933, 23.172687], [6.440234, 1.2669, 21.426325], [0.615662, 4.212659, 21.031171], [7.951338, 2.539051, 19.166399], [-0.876676, 5.3665, 18.774959], [0.588754, 3.741563, 16.924249], [7.929952, 1.295426, 16.572946], [-0.871677, 4.948481, 14.731846], [6.471881, 2.512083, 14.356639], [7.932655, 0.87107, 12.510142], [-0.866565, 3.720687, 12.139549], [6.475028, 2.089231, 10.288646], [0.607212, 4.92897, 9.927194], [-0.860232, 3.320267, 8.060496]]}}, {"cell": "clean Σ7(0001) twist boundary", "k_mesh": [5, 5, 1], "energy_eV": -210364.32520815844, "stress_GPa": [[0.4088, 0.0046, 0.0438], [0.0046, 0.4026, -0.0083], [0.0438, -0.0083, -0.0734]], "total_site_moment_bohr_magnetons": 0.0, "start_made_by": "relaxation in the learned potential PET-MAD", "start_angstrom": {"symbols": ["Ti", "Ti", "Ti", "Ti", "Ti", "Ti", "Ti", "Ti", "Ti", "Ti", "Ti", "Ti", "Ti", "Ti", "Ti", "Ti", "Ti", "Ti", "Ti", "Ti", "Ti", "Ti", "Ti", "Ti", "Ti", "Ti", "Ti", "Ti", "Ti", "Ti", "Ti", "Ti", "Ti", "Ti", "Ti", "Ti", "Ti", "Ti", "Ti", "Ti", "Ti", "Ti", "Ti", "Ti", "Ti", "Ti", "Ti", "Ti", "Ti", "Ti", "Ti", "Ti", "Ti", "Ti", "Ti", "Ti", "Ti", "Ti", "Ti", "Ti", "Ti", "Ti", "Ti", "Ti", "Ti", "Ti", "Ti", "Ti", "Ti", "Ti", "Ti", "Ti", "Ti", "Ti", "Ti", "Ti", "Ti", "Ti", "Ti", "Ti", "Ti", "Ti", "Ti", "Ti"], "cell": [[7.33775, 2.541871, 0.0], [1.46755, 7.625613, 0.0], [-0.807153, 4.109358, 27.962689]], "positions": [[0.026623, 4.550749, 22.176398], [5.825414, 6.242931, 24.492771], [1.443164, 7.153359, 22.154396], [-0.039264, 6.23098, 24.472934], [2.839313, 9.519885, 22.172895], [1.373653, 8.772107, 24.494245], [2.772875, 4.527202, 22.146873], [2.87773, 11.276286, 24.491378], [4.385766, 6.988224, 22.151148], [2.867953, 6.221687, 24.470263], [5.801226, 9.612466, 22.259482], [4.328165, 8.735731, 24.47146], [7.204472, 12.22364, 22.175711], [5.783534, 11.327519, 24.471704], [-0.05712, 4.52746, 26.816563], [8.087363, 9.731562, 1.180415], [1.414667, 7.071048, 26.822029], [0.752149, 2.10999, 1.174958], [2.874695, 9.606024, 26.821847], [2.220345, 4.650887, 1.187647], [4.339095, 12.153985, 26.8162], [3.68633, 7.198532, 1.180938], [4.343913, 7.060491, 26.81604], [3.691148, 2.105037, 1.180778], [5.809898, 9.608135, 26.809331], [5.155548, 4.652999, 1.175131], [7.278094, 12.149033, 26.82202], [6.615577, 7.187975, 1.174949], [2.20483, 8.016091, 3.504207], [8.003621, 9.708273, 5.82058], [2.246709, 2.931503, 3.525274], [0.825771, 2.035382, 5.821267], [3.702078, 5.523291, 3.525518], [2.229017, 4.646557, 5.737496], [5.16229, 8.037336, 3.526715], [3.644477, 7.270799, 5.84583], [5.152513, 2.982736, 3.5056], [5.257368, 9.73182, 5.850105], [6.65659, 5.486916, 3.502733], [5.19093, 4.739137, 5.824083], [8.069507, 8.028043, 3.524044], [6.587079, 7.105664, 5.842582], [1.187914, 5.883676, 19.805427], [6.852117, 8.249996, 17.506863], [4.00826, 4.930708, 19.802612], [2.271343, 4.645324, 17.484077], [0.864103, 8.848567, 19.831449], [6.462654, 11.196822, 17.506618], [3.422934, 7.851151, 19.801925], [1.804136, 7.528878, 17.486944], [6.150036, 6.64869, 19.827175], [4.536603, 6.490963, 17.485551], [3.073543, 10.793614, 19.823926], [-0.062819, 2.831692, 17.508059], [5.809677, 9.610839, 19.71884], [4.107738, 9.386911, 17.505388], [1.18703, 5.976793, 15.156475], [6.843214, 8.282229, 12.840503], [3.912207, 4.888755, 15.156302], [2.230226, 4.648986, 12.827987], [8.110665, 11.428146, 15.162122], [6.428339, 11.178031, 12.840684], [3.492051, 7.798444, 15.161759], [1.814521, 7.558761, 12.834696], [6.215722, 6.700261, 15.162282], [4.538192, 6.460579, 12.835219], [1.601905, 3.080992, 15.156294], [-0.080422, 2.830876, 12.834856], [5.800017, 9.610037, 15.168991], [4.118037, 9.370268, 12.840676], [1.178126, 6.009026, 10.490115], [6.842329, 8.375347, 8.191551], [3.922505, 4.872112, 10.49159], [2.220566, 4.648183, 8.278138], [8.093062, 11.42733, 10.488919], [4.9567, 3.465408, 8.173052], [3.493641, 7.768059, 10.511427], [1.880207, 7.610332, 8.169803], [6.226108, 6.730145, 10.510034], [4.607309, 6.407872, 8.195053], [1.567589, 3.0622, 10.49036], [7.16614, 5.410455, 8.165529], [5.7589, 9.613698, 10.512901], [4.021983, 9.328314, 8.194366]]}, "relaxed_by_dft_angstrom": {"symbols": ["Ti", "Ti", "Ti", "Ti", "Ti", "Ti", "Ti", "Ti", "Ti", "Ti", "Ti", "Ti", "Ti", "Ti", "Ti", "Ti", "Ti", "Ti", "Ti", "Ti", "Ti", "Ti", "Ti", "Ti", "Ti", "Ti", "Ti", "Ti", "Ti", "Ti", "Ti", "Ti", "Ti", "Ti", "Ti", "Ti", "Ti", "Ti", "Ti", "Ti", "Ti", "Ti", "Ti", "Ti", "Ti", "Ti", "Ti", "Ti", "Ti", "Ti", "Ti", "Ti", "Ti", "Ti", "Ti", "Ti", "Ti", "Ti", "Ti", "Ti", "Ti", "Ti", "Ti", "Ti", "Ti", "Ti", "Ti", "Ti", "Ti", "Ti", "Ti", "Ti", "Ti", "Ti", "Ti", "Ti", "Ti", "Ti", "Ti", "Ti", "Ti", "Ti", "Ti", "Ti"], "cell": [[7.33775, 2.541871, 0.0], [1.46755, 7.625613, 0.0], [-0.807153, 4.109358, 27.962689]], "positions": [[0.007538, 4.531087, 22.194856], [5.830472, 6.239214, 24.503041], [1.451933, 7.139139, 22.212168], [-0.025719, 6.205534, 24.46635], [2.840224, 9.545436, 22.193443], [1.378052, 8.770845, 24.504069], [2.784829, 4.533236, 22.210653], [2.882158, 11.272352, 24.502992], [4.376082, 6.989799, 22.211891], [2.869798, 6.218972, 24.490351], [5.806058, 9.609981, 22.290383], [4.308313, 8.737464, 24.465899], [7.233891, 12.211301, 22.194242], [5.804477, 11.345759, 24.466899], [-0.050602, 4.526741, 26.825124], [8.080845, 9.732282, 1.171854], [1.408092, 7.073894, 26.839852], [0.749481, 2.105907, 1.159146], [2.868053, 9.599207, 26.83786], [2.221505, 4.652288, 1.194995], [4.342495, 12.149384, 26.834923], [3.684075, 7.195319, 1.170644], [4.346168, 7.063703, 26.826334], [3.687748, 2.109639, 1.162055], [5.808738, 9.606734, 26.801983], [5.16219, 4.659815, 1.159118], [7.280762, 12.153115, 26.837832], [6.622151, 7.185128, 1.157126], [2.199771, 8.019809, 3.493937], [8.022705, 9.727936, 5.802122], [2.225766, 2.913264, 3.530079], [0.796352, 2.047722, 5.802736], [3.72193, 5.521559, 3.531079], [2.224185, 4.649041, 5.706595], [5.160445, 8.040051, 3.506627], [3.654161, 7.269223, 5.785087], [5.148085, 2.986671, 3.493986], [5.245414, 9.725786, 5.786325], [6.652191, 5.488178, 3.492909], [5.190019, 4.713587, 5.803535], [8.055962, 8.053489, 3.530628], [6.578311, 7.119883, 5.78481], [1.196551, 5.907739, 19.784879], [6.871194, 8.244237, 17.512423], [3.976363, 4.930169, 19.78408], [2.26679, 4.645786, 17.474254], [0.855242, 8.858607, 19.767669], [6.449977, 11.221532, 17.511423], [3.433357, 7.825809, 19.783466], [1.798564, 7.526868, 17.47533], [6.159613, 6.646559, 19.766432], [4.530526, 6.489388, 17.475281], [3.060123, 10.783664, 19.766154], [-0.06554, 2.829856, 17.487971], [5.804268, 9.610326, 19.68794], [4.085717, 9.368309, 17.511972], [1.190667, 5.967999, 15.140462], [6.839576, 8.291023, 12.856516], [3.911244, 4.893536, 15.140491], [2.229669, 4.650717, 12.820639], [8.1058, 11.425136, 15.143399], [6.421177, 11.177827, 12.858508], [3.485732, 7.800195, 15.153199], [1.815423, 7.554941, 12.844989], [6.21482, 6.704081, 15.151989], [4.544511, 6.458828, 12.843779], [1.609066, 3.081195, 15.13847], [-0.075557, 2.833887, 12.853579], [5.800575, 9.608305, 15.176339], [4.118999, 9.365486, 12.856487], [1.159049, 6.014785, 10.484555], [6.833692, 8.351283, 8.212099], [3.944527, 4.890713, 10.485006], [2.225975, 4.648697, 8.309038], [8.095783, 11.429166, 10.509007], [4.970121, 3.475358, 8.230824], [3.499718, 7.769634, 10.521697], [1.87063, 7.612464, 8.230546], [6.23168, 6.732154, 10.521648], [4.596886, 6.433213, 8.213512], [1.580266, 3.03749, 10.485555], [7.175001, 5.400415, 8.229309], [5.763454, 9.613237, 10.522724], [4.05388, 9.328853, 8.212898]]}}, {"cell": "Σ7(0001) twist boundary with one K", "site": "in place of one Ti, with the grains slid, 10 neighbours at 2.73–3.18 Å and the next at 3.93", "energy_from_the_grain_eV": -0.727, "k_mesh": [5, 5, 1], "energy_eV": -209398.45102839288, "stress_GPa": [[-0.7727, 0.0095, 0.0451], [0.0095, -0.7711, -0.0074], [0.0451, -0.0074, -1.1192]], "total_site_moment_bohr_magnetons": 0.0, "start_made_by": "relaxation in the learned potential PET-MAD", "start_angstrom": {"symbols": ["Ti", "Ti", "Ti", "Ti", "Ti", "Ti", "Ti", "Ti", "Ti", "Ti", "Ti", "Ti", "Ti", "Ti", "Ti", "Ti", "Ti", "Ti", "Ti", "Ti", "Ti", "Ti", "Ti", "Ti", "Ti", "Ti", "Ti", "Ti", "Ti", "Ti", "Ti", "Ti", "Ti", "Ti", "Ti", "Ti", "Ti", "Ti", "Ti", "Ti", "Ti", "Ti", "Ti", "Ti", "Ti", "Ti", "Ti", "Ti", "Ti", "Ti", "Ti", "Ti", "Ti", "Ti", "Ti", "Ti", "Ti", "Ti", "Ti", "Ti", "Ti", "Ti", "Ti", "Ti", "Ti", "Ti", "Ti", "Ti", "Ti", "Ti", "Ti", "K", "Ti", "Ti", "Ti", "Ti", "Ti", "Ti", "Ti", "Ti", "Ti", "Ti", "Ti", "Ti"], "cell": [[7.33775, 2.541871, 0.0], [1.46755, 7.625613, 0.0], [-0.807153, 4.109358, 27.962689]], "positions": [[-0.075342, 5.056025, 22.166067], [5.9251, 6.738327, 24.494899], [1.570104, 7.520144, 22.214014], [0.051419, 6.746591, 24.458199], [2.975816, 10.188455, 22.282015], [1.504129, 9.283709, 24.476027], [2.924111, 5.152888, 22.240515], [2.958411, 11.876195, 24.476313], [4.527014, 7.644254, 22.241263], [2.998731, 6.789972, 24.506783], [5.959689, 10.240231, 22.188549], [4.449895, 9.325193, 24.462053], [7.380114, 12.595028, 22.195781], [5.901892, 11.88267, 24.481856], [0.050931, 5.075712, 26.804356], [8.187634, 10.294141, 1.14343], [1.509971, 7.611959, 26.814998], [0.868214, 2.649918, 1.135814], [2.977705, 10.149356, 26.804849], [2.33323, 5.202425, 1.156624], [4.453598, 12.692668, 26.821669], [3.783676, 7.72757, 1.134166], [4.455131, 7.620198, 26.807567], [3.788109, 2.661924, 1.136153], [5.925028, 10.158711, 26.79621], [5.269515, 5.204531, 1.134087], [7.389008, 12.700623, 26.818628], [6.738717, 7.738936, 1.129215], [2.330551, 8.586678, 3.47404], [8.183589, 10.368211, 5.783818], [2.303987, 3.513925, 3.478895], [0.923994, 2.658362, 5.785917], [3.854791, 6.028643, 3.47275], [2.357032, 5.28184, 5.781889], [5.232517, 8.586365, 3.457863], [3.776474, 7.654443, 5.726873], [5.24209, 3.47499, 3.460027], [5.163778, 10.237519, 5.744991], [6.75023, 6.005824, 3.47161], [5.33884, 5.094482, 5.786937], [8.216613, 8.639372, 3.488746], [6.729377, 7.74634, 5.54531], [1.191201, 5.495877, 19.798529], [6.797085, 7.725072, 17.512893], [3.874478, 4.307528, 19.828212], [2.159795, 4.11759, 17.523918], [0.585422, 8.40397, 19.757672], [6.296578, 10.638377, 17.521023], [3.334659, 7.16271, 19.830951], [1.698583, 7.03318, 17.50688], [6.128139, 6.249752, 19.781809], [4.44005, 5.913556, 17.526971], [2.970488, 10.141172, 19.682059], [-0.194052, 2.305183, 17.516239], [5.694628, 8.968652, 19.79444], [4.002042, 8.773486, 17.545392], [1.081191, 5.421915, 15.185271], [6.733009, 7.749954, 12.818629], [3.812879, 4.353671, 15.182361], [2.13716, 4.079145, 12.880154], [7.996693, 10.885722, 15.191117], [6.326899, 10.66505, 12.900187], [3.377648, 7.249134, 15.202813], [1.717627, 7.004138, 12.902695], [6.108956, 6.181218, 15.192179], [4.410914, 5.918819, 12.892096], [1.511328, 2.527323, 15.199322], [-0.17922, 2.286359, 12.91768], [5.702967, 9.061181, 15.209716], [4.010242, 8.829744, 12.913101], [1.17354, 5.43758, 10.634403], [6.722164, 7.704359, 8.267797], [3.821252, 4.368536, 10.509593], [2.246616, 3.900766, 8.189254], [8.013513, 10.809557, 10.56715], [4.969953, 3.223902, 8.209411], [3.440097, 7.308533, 10.55553], [1.844133, 7.01889, 8.256475], [6.046281, 6.062456, 10.656], [4.182803, 5.930841, 8.163789], [1.430121, 2.520939, 10.543514], [7.09011, 4.679087, 8.256616], [5.629293, 9.177634, 10.646279], [3.940446, 8.946698, 8.203142]]}, "relaxed_by_dft_angstrom": {"symbols": ["Ti", "Ti", "Ti", "Ti", "Ti", "Ti", "Ti", "Ti", "Ti", "Ti", "Ti", "Ti", "Ti", "Ti", "Ti", "Ti", "Ti", "Ti", "Ti", "Ti", "Ti", "Ti", "Ti", "Ti", "Ti", "Ti", "Ti", "Ti", "Ti", "Ti", "Ti", "Ti", "Ti", "Ti", "Ti", "Ti", "Ti", "Ti", "Ti", "Ti", "Ti", "Ti", "Ti", "Ti", "Ti", "Ti", "Ti", "Ti", "Ti", "Ti", "Ti", "Ti", "Ti", "Ti", "Ti", "Ti", "Ti", "Ti", "Ti", "Ti", "Ti", "Ti", "Ti", "Ti", "Ti", "Ti", "Ti", "Ti", "Ti", "Ti", "Ti", "K", "Ti", "Ti", "Ti", "Ti", "Ti", "Ti", "Ti", "Ti", "Ti", "Ti", "Ti", "Ti"], "cell": [[7.33775, 2.541871, 0.0], [1.46755, 7.625613, 0.0], [-0.807153, 4.109358, 27.962689]], "positions": [[-0.04293, 5.0789, 22.217566], [5.925847, 6.733653, 24.496928], [1.547551, 7.531737, 22.218577], [0.041975, 6.76428, 24.481828], [2.979238, 10.154972, 22.29576], [1.481491, 9.28262, 24.463647], [2.937924, 5.128877, 22.200768], [2.976857, 11.893131, 24.464158], [4.517153, 7.618827, 22.198736], [3.005201, 6.786845, 24.496863], [5.96496, 10.225763, 22.215883], [4.485886, 9.292869, 24.462461], [7.35324, 12.631027, 22.197235], [5.887894, 11.858546, 24.496419], [0.047464, 5.070844, 26.819654], [8.192345, 10.282327, 1.141952], [1.518862, 7.610555, 26.807795], [0.860572, 2.659648, 1.133785], [2.983513, 10.155037, 26.782697], [2.338332, 5.20789, 1.130091], [4.454036, 12.700571, 26.822078], [3.797293, 7.730655, 1.128242], [4.460421, 7.614525, 26.806513], [3.783553, 2.654634, 1.143454], [5.919416, 10.163278, 26.823363], [5.261078, 5.192064, 1.131106], [7.37912, 12.688504, 26.821574], [6.732196, 7.740784, 1.157523], [2.332756, 8.585968, 3.464972], [8.151522, 10.37373, 5.731687], [2.325148, 3.54158, 3.442577], [0.969285, 2.649098, 5.73672], [3.831273, 6.026226, 3.441585], [2.37574, 5.276296, 5.792536], [5.233042, 8.612008, 3.498138], [3.741466, 7.647702, 5.733948], [5.232153, 3.482189, 3.442112], [5.17112, 10.278863, 5.792821], [6.723315, 5.999863, 3.497782], [5.312525, 5.115232, 5.792383], [8.239933, 8.599888, 3.496422], [6.733798, 7.73883, 5.633366], [1.145038, 5.472997, 19.806627], [6.776648, 7.729468, 17.490824], [3.898939, 4.322437, 19.792107], [2.152621, 4.146347, 17.542179], [0.604611, 8.374727, 19.80647], [6.301627, 10.608581, 17.508524], [3.329363, 7.188822, 19.785432], [1.697163, 7.03047, 17.509785], [6.099976, 6.24644, 19.788659], [4.450748, 5.914301, 17.521962], [2.977364, 10.154209, 19.71048], [-0.212129, 2.291942, 17.54243], [5.704763, 8.993219, 19.804024], [4.044871, 8.787314, 17.542965], [1.075683, 5.425136, 15.188449], [6.738385, 7.737479, 12.759536], [3.81104, 4.342282, 15.195331], [2.148342, 4.059522, 12.893433], [7.99592, 10.889017, 15.215141], [6.345379, 10.680926, 12.8807], [3.380918, 7.245811, 15.214271], [1.724446, 7.015912, 12.907111], [6.112332, 6.179065, 15.185507], [4.388313, 5.919702, 12.888584], [1.507758, 2.522499, 15.239159], [-0.171262, 2.272003, 12.921206], [5.7126, 9.052458, 15.187979], [3.995348, 8.835088, 12.918955], [1.253449, 5.457516, 10.668217], [6.734084, 7.735499, 8.35913], [3.800656, 4.348984, 10.550495], [2.2704, 3.856307, 8.133469], [8.027875, 10.80437, 10.573429], [4.992008, 3.266788, 8.134076], [3.437202, 7.319095, 10.570668], [1.849983, 7.058173, 8.168563], [6.03935, 5.996821, 10.671405], [4.142177, 5.917011, 8.135186], [1.414271, 2.544532, 10.575614], [7.123664, 4.682004, 8.174345], [5.580854, 9.209489, 10.669475], [3.896783, 8.929007, 8.169424]]}}, {"cell": "Σ7(0001) twist boundary with one K", "site": "in place of one Ti, 0.1 Å from site 7, with like sites only 2.86 Å apart, 12 neighbours at 3.02–3.08 Å and the next at 4.04", "energy_from_the_grain_eV": -0.139, "k_mesh": [5, 5, 1], "energy_eV": -209397.85115880443, "stress_GPa": [[-0.5757, -0.0139, 0.076], [-0.0139, -0.5942, 0.01], [0.076, 0.01, -1.3125]], "total_site_moment_bohr_magnetons": 0.0, "start_made_by": "relaxation in the learned potential PET-MAD", "start_angstrom": {"symbols": ["Ti", "Ti", "Ti", "Ti", "Ti", "Ti", "Ti", "Ti", "Ti", "Ti", "Ti", "Ti", "Ti", "Ti", "Ti", "Ti", "Ti", "Ti", "Ti", "K", "Ti", "Ti", "Ti", "Ti", "Ti", "Ti", "Ti", "Ti", "Ti", "Ti", "Ti", "Ti", "Ti", "Ti", "Ti", "Ti", "Ti", "Ti", "Ti", "Ti", "Ti", "Ti", "Ti", "Ti", "Ti", "Ti", "Ti", "Ti", "Ti", "Ti", "Ti", "Ti", "Ti", "Ti", "Ti", "Ti", "Ti", "Ti", "Ti", "Ti", "Ti", "Ti", "Ti", "Ti", "Ti", "Ti", "Ti", "Ti", "Ti", "Ti", "Ti", "Ti", "Ti", "Ti", "Ti", "Ti", "Ti", "Ti", "Ti", "Ti", "Ti", "Ti", "Ti", "Ti"], "cell": [[7.33775, 2.541871, 0.0], [1.46755, 7.625613, 0.0], [-0.807153, 4.109358, 27.962689]], "positions": [[0.004063, 4.531596, 22.152829], [5.81747, 6.241365, 24.453656], [1.453423, 7.143966, 22.183642], [-0.026588, 6.195313, 24.418234], [2.826487, 9.540475, 22.154945], [1.380948, 8.773051, 24.538162], [2.786803, 4.528402, 22.185464], [2.871112, 11.289845, 24.459652], [4.380668, 6.980207, 22.164592], [2.885728, 6.216496, 24.451308], [5.800939, 9.603815, 22.245404], [4.309008, 8.74548, 24.419068], [7.233361, 12.201346, 22.161722], [5.792669, 11.327305, 24.428455], [-0.078382, 4.479739, 26.794084], [8.038835, 9.834809, 1.175659], [1.417873, 6.972182, 26.717431], [0.683755, 2.020443, 1.166251], [2.949523, 9.662482, 26.717798], [2.218576, 4.646159, 1.203568], [4.340585, 12.147477, 26.807424], [3.690796, 7.361548, 1.179053], [4.319765, 7.108702, 26.793917], [3.826334, 2.017526, 1.170903], [5.861722, 9.606073, 26.773602], [5.261868, 4.649564, 1.164902], [7.179771, 12.195009, 26.718931], [6.469808, 7.112321, 1.16591], [2.171973, 7.986813, 3.540504], [8.009052, 9.742993, 5.863912], [2.228766, 2.815895, 3.648242], [0.795471, 2.044306, 5.85956], [3.802697, 5.585123, 3.647842], [2.215304, 4.657987, 5.699882], [5.1523, 8.044012, 3.554429], [3.648588, 7.280348, 5.840275], [5.123137, 3.029492, 3.54035], [5.245811, 9.733833, 5.833993], [6.689674, 5.492135, 3.541728], [5.192421, 4.726092, 5.861654], [7.950846, 8.107151, 3.65075], [6.563983, 7.121162, 5.841435], [1.211138, 5.910126, 19.769393], [6.880831, 8.242855, 17.504475], [3.987798, 4.930889, 19.772887], [2.276275, 4.646556, 17.469625], [0.872648, 8.861805, 19.76446], [6.458776, 11.225054, 17.505304], [3.441977, 7.83217, 19.762808], [1.804561, 7.528046, 17.470448], [6.173043, 6.644972, 19.742591], [4.536775, 6.491265, 17.469327], [3.078284, 10.782125, 19.7482], [-0.057057, 2.828461, 17.48179], [5.820826, 9.60815, 19.666852], [4.094696, 9.369301, 17.503646], [1.199445, 5.969232, 15.146613], [6.845991, 8.290841, 12.876307], [3.918728, 4.895514, 15.147324], [2.235992, 4.649779, 12.83706], [8.114674, 11.427238, 15.151208], [6.42801, 11.179576, 12.876612], [3.49388, 7.802689, 15.158654], [1.819923, 7.554445, 12.864864], [6.221787, 6.704909, 15.157209], [4.54928, 6.458179, 12.862732], [1.617177, 3.084195, 15.144304], [-0.067527, 2.832191, 12.871532], [5.810091, 9.610881, 15.182431], [4.125465, 9.367041, 12.875319], [1.170302, 6.011159, 10.513577], [6.839724, 8.346128, 8.26861], [3.94601, 4.888149, 10.511137], [2.2323, 4.646227, 8.326572], [8.100548, 11.428251, 10.54069], [4.976528, 3.46878, 8.267849], [3.505346, 7.772009, 10.556109], [1.877799, 7.607227, 8.277811], [6.237323, 6.730972, 10.555715], [4.600986, 6.436584, 8.262303], [1.585415, 3.041978, 10.511151], [7.176595, 5.400133, 8.271035], [5.770212, 9.613531, 10.554762], [4.063374, 9.324947, 8.262536]]}, "relaxed_by_dft_angstrom": {"symbols": ["Ti", "Ti", "Ti", "Ti", "Ti", "Ti", "Ti", "Ti", "Ti", "Ti", "Ti", "Ti", "Ti", "Ti", "Ti", "Ti", "Ti", "Ti", "Ti", "K", "Ti", "Ti", "Ti", "Ti", "Ti", "Ti", "Ti", "Ti", "Ti", "Ti", "Ti", "Ti", "Ti", "Ti", "Ti", "Ti", "Ti", "Ti", "Ti", "Ti", "Ti", "Ti", "Ti", "Ti", "Ti", "Ti", "Ti", "Ti", "Ti", "Ti", "Ti", "Ti", "Ti", "Ti", "Ti", "Ti", "Ti", "Ti", "Ti", "Ti", "Ti", "Ti", "Ti", "Ti", "Ti", "Ti", "Ti", "Ti", "Ti", "Ti", "Ti", "Ti", "Ti", "Ti", "Ti", "Ti", "Ti", "Ti", "Ti", "Ti", "Ti", "Ti", "Ti", "Ti"], "cell": [[7.33775, 2.541871, 0.0], [1.46755, 7.625613, 0.0], [-0.807153, 4.109358, 27.962689]], "positions": [[0.004519, 4.536876, 22.133866], [5.822448, 6.240307, 24.434981], [1.448875, 7.151488, 22.186733], [-0.02033, 6.194491, 24.406054], [2.821535, 9.537797, 22.162393], [1.377026, 8.762468, 24.571153], [2.780958, 4.530423, 22.167012], [2.872414, 11.277863, 24.437675], [4.373925, 6.974471, 22.151397], [2.888355, 6.218033, 24.425096], [5.796646, 9.597815, 22.233219], [4.314495, 8.738086, 24.40309], [7.242196, 12.192954, 22.169545], [5.797342, 11.329442, 24.401924], [-0.075422, 4.481834, 26.758783], [8.029313, 9.832339, 1.177143], [1.412989, 6.952741, 26.739806], [0.682978, 2.00976, 1.158261], [2.965314, 9.657042, 26.735649], [2.211816, 4.648699, 1.266547], [4.332287, 12.138331, 26.764273], [3.693264, 7.338813, 1.166032], [4.324455, 7.099188, 26.758002], [3.804451, 2.020626, 1.147796], [5.853579, 9.605365, 26.731054], [5.266001, 4.645947, 1.1534], [7.169642, 12.205789, 26.735988], [6.481255, 7.123063, 1.142058], [2.168627, 7.990221, 3.571069], [8.01029, 9.749252, 5.887901], [2.216639, 2.796175, 3.649735], [0.787358, 2.040985, 5.882026], [3.82859, 5.586926, 3.649566], [2.221231, 4.658252, 5.700706], [5.157043, 8.048258, 3.567514], [3.653137, 7.302967, 5.861837], [5.129984, 3.032876, 3.565783], [5.264478, 9.721781, 5.856405], [6.689521, 5.483601, 3.558708], [5.204083, 4.723185, 5.88237], [7.949075, 8.130883, 3.650848], [6.552414, 7.111693, 5.854714], [1.21202, 5.913761, 19.766394], [6.885013, 8.243577, 17.496435], [3.984376, 4.93323, 19.763593], [2.278333, 4.647119, 17.465287], [0.868899, 8.866816, 19.767909], [6.464779, 11.230569, 17.502167], [3.443224, 7.840958, 19.759598], [1.802091, 7.531651, 17.472532], [6.168852, 6.648986, 19.730812], [4.53335, 6.496538, 17.464117], [3.072076, 10.788299, 19.747452], [-0.055193, 2.825888, 17.482679], [5.821296, 9.611814, 19.658333], [4.096763, 9.372284, 17.497874], [1.200677, 5.969587, 15.14769], [6.846631, 8.293454, 12.877693], [3.917575, 4.894247, 15.146673], [2.235426, 4.652008, 12.836521], [8.113077, 11.425613, 15.152514], [6.425443, 11.182783, 12.878438], [3.490056, 7.803124, 15.159652], [1.819823, 7.553221, 12.865797], [6.219495, 6.703963, 15.158616], [4.550269, 6.458664, 12.863748], [1.61555, 3.086096, 15.14607], [-0.065199, 2.835732, 12.874493], [5.809673, 9.612013, 15.184375], [4.124509, 9.369141, 12.877204], [1.168202, 6.006983, 10.514542], [6.837099, 8.348812, 8.267343], [3.941872, 4.891154, 10.513453], [2.231822, 4.648113, 8.326144], [8.100103, 11.430398, 10.547161], [4.981174, 3.465959, 8.27954], [3.506655, 7.771841, 10.56394], [1.880053, 7.619211, 8.286413], [6.237166, 6.732669, 10.56221], [4.601681, 6.437095, 8.267696], [1.590581, 3.043086, 10.513684], [7.170065, 5.39955, 8.281282], [5.770003, 9.61275, 10.562988], [4.062738, 9.326736, 8.265783]]}}, {"cell": "Σ7(0001) twist boundary with one K", "site": "in place of one Ti, 0.1 Å from site 7, with like sites only 2.84 Å apart, 12 neighbours at 3.02–3.08 Å and the next at 4.07", "energy_from_the_grain_eV": -0.057, "k_mesh": [5, 5, 1], "energy_eV": -209397.76978613756, "stress_GPa": [[-0.5324, 0.015, 0.1273], [0.015, -0.5614, 0.0351], [0.1273, 0.0351, -1.2947]], "total_site_moment_bohr_magnetons": 0.0, "start_made_by": "relaxation in the learned potential PET-MAD", "start_angstrom": {"symbols": ["Ti", "Ti", "Ti", "Ti", "Ti", "Ti", "Ti", "Ti", "Ti", "Ti", "Ti", "Ti", "Ti", "Ti", "Ti", "Ti", "K", "Ti", "Ti", "Ti", "Ti", "Ti", "Ti", "Ti", "Ti", "Ti", "Ti", "Ti", "Ti", "Ti", "Ti", "Ti", "Ti", "Ti", "Ti", "Ti", "Ti", "Ti", "Ti", "Ti", "Ti", "Ti", "Ti", "Ti", "Ti", "Ti", "Ti", "Ti", "Ti", "Ti", "Ti", "Ti", "Ti", "Ti", "Ti", "Ti", "Ti", "Ti", "Ti", "Ti", "Ti", "Ti", "Ti", "Ti", "Ti", "Ti", "Ti", "Ti", "Ti", "Ti", "Ti", "Ti", "Ti", "Ti", "Ti", "Ti", "Ti", "Ti", "Ti", "Ti", "Ti", "Ti", "Ti", "Ti"], "cell": [[7.33775, 2.541871, 0.0], [1.46755, 7.625613, 0.0], [-0.807153, 4.109358, 27.962689]], "positions": [[-0.018716, 4.54137, 22.17119], [5.799536, 6.252696, 24.472448], [1.391241, 7.132278, 22.299772], [-0.141297, 6.160134, 24.37646], [2.798732, 9.570522, 22.120784], [1.345943, 8.896392, 24.395651], [2.776023, 4.539552, 22.13837], [2.884436, 11.321904, 24.471245], [4.340104, 6.990242, 22.146434], [2.949913, 6.172186, 24.371741], [5.759234, 9.596564, 22.231889], [4.218999, 8.737998, 24.418935], [7.192345, 12.211992, 22.155167], [5.812072, 11.295321, 24.440064], [-0.089335, 4.355351, 26.841206], [8.056178, 9.731976, 1.215477], [1.383752, 7.062727, 26.839727], [0.649825, 2.042486, 1.290683], [2.899978, 9.683923, 26.837203], [2.185213, 4.757397, 1.328435], [4.360557, 12.049507, 26.846076], [3.689722, 7.234794, 1.218935], [4.463988, 7.138866, 26.829216], [3.757582, 2.070831, 1.29778], [5.667683, 9.617989, 26.807475], [5.087908, 4.658975, 1.20019], [7.114406, 12.241504, 26.837177], [6.627934, 7.142021, 1.203512], [2.187564, 8.000492, 3.548147], [8.017912, 9.725628, 5.844405], [2.203363, 2.91437, 3.513668], [0.797044, 2.041152, 5.848788], [3.701573, 5.525876, 3.58665], [2.208258, 4.633153, 5.744366], [5.147469, 8.035741, 3.566341], [3.646809, 7.256225, 5.833479], [5.140066, 2.999357, 3.55162], [5.238589, 9.724831, 5.833376], [6.626537, 5.479464, 3.554792], [5.182, 4.711252, 5.854836], [8.018124, 8.056166, 3.585592], [6.562683, 7.116144, 5.842184], [1.267773, 5.925013, 19.791769], [6.921074, 8.235592, 17.504831], [4.021576, 4.91746, 19.738792], [2.299395, 4.658163, 17.45009], [0.901209, 8.858139, 19.754165], [6.48665, 11.218958, 17.485551], [3.487933, 7.843249, 19.719976], [1.830911, 7.528737, 17.469971], [6.208833, 6.625178, 19.747164], [4.572053, 6.496409, 17.454326], [3.115389, 10.773961, 19.699056], [-0.037554, 2.821993, 17.46821], [5.855777, 9.601371, 19.650041], [4.130163, 9.373603, 17.476414], [1.222794, 5.973804, 15.136402], [6.863012, 8.293575, 12.862723], [3.9434, 4.895144, 15.131521], [2.251764, 4.654862, 12.822571], [8.137782, 11.428602, 15.135761], [6.443138, 11.180753, 12.862105], [3.512576, 7.803078, 15.140639], [1.836619, 7.55795, 12.850547], [6.24712, 6.709458, 15.146962], [4.566539, 6.462151, 12.848966], [1.640558, 3.088951, 15.125594], [-0.053137, 2.835584, 12.858464], [5.835142, 9.607608, 15.167279], [4.140627, 9.36878, 12.859537], [1.174516, 6.018169, 10.50113], [6.84353, 8.352652, 8.244375], [3.959602, 4.894443, 10.501213], [2.238408, 4.652949, 8.327849], [8.110462, 11.432462, 10.526019], [4.979715, 3.470925, 8.260568], [3.513733, 7.77369, 10.538259], [1.878126, 7.615077, 8.259383], [6.247492, 6.736198, 10.542568], [4.609262, 6.437437, 8.243461], [1.595479, 3.042976, 10.501115], [7.18539, 5.403427, 8.260557], [5.777291, 9.61578, 10.539862], [4.058816, 9.332931, 8.237685]]}, "relaxed_by_dft_angstrom": {"symbols": ["Ti", "Ti", "Ti", "Ti", "Ti", "Ti", "Ti", "Ti", "Ti", "Ti", "Ti", "Ti", "Ti", "Ti", "Ti", "Ti", "K", "Ti", "Ti", "Ti", "Ti", "Ti", "Ti", "Ti", "Ti", "Ti", "Ti", "Ti", "Ti", "Ti", "Ti", "Ti", "Ti", "Ti", "Ti", "Ti", "Ti", "Ti", "Ti", "Ti", "Ti", "Ti", "Ti", "Ti", "Ti", "Ti", "Ti", "Ti", "Ti", "Ti", "Ti", "Ti", "Ti", "Ti", "Ti", "Ti", "Ti", "Ti", "Ti", "Ti", "Ti", "Ti", "Ti", "Ti", "Ti", "Ti", "Ti", "Ti", "Ti", "Ti", "Ti", "Ti", "Ti", "Ti", "Ti", "Ti", "Ti", "Ti", "Ti", "Ti", "Ti", "Ti", "Ti", "Ti"], "cell": [[7.33775, 2.541871, 0.0], [1.46755, 7.625613, 0.0], [-0.807153, 4.109358, 27.962689]], "positions": [[-0.019428, 4.520553, 22.147893], [5.792743, 6.245972, 24.452343], [1.390392, 7.126411, 22.308675], [-0.186428, 6.148043, 24.382395], [2.798738, 9.563076, 22.103637], [1.358037, 8.912035, 24.403025], [2.767552, 4.515404, 22.120069], [2.8856, 11.320095, 24.448114], [4.343638, 6.99394, 22.137306], [2.970919, 6.137397, 24.38348], [5.749811, 9.590958, 22.20628], [4.225411, 8.739355, 24.394232], [7.169617, 12.206705, 22.137104], [5.799346, 11.282379, 24.407855], [-0.085605, 4.375126, 26.850657], [8.062022, 9.725054, 1.253651], [1.390893, 7.073851, 26.797914], [0.636053, 2.039884, 1.275108], [2.912357, 9.696483, 26.845951], [2.20099, 4.76662, 1.312499], [4.368715, 12.046253, 26.851949], [3.690412, 7.228456, 1.255949], [4.463992, 7.127784, 26.83985], [3.769638, 2.052843, 1.274848], [5.673097, 9.616267, 26.8132], [5.10429, 4.65751, 1.241415], [7.137129, 12.23898, 26.84543], [6.626902, 7.142813, 1.246105], [2.188351, 8.01489, 3.569683], [8.01448, 9.735174, 5.860801], [2.207602, 2.92385, 3.476374], [0.808371, 2.05409, 5.838504], [3.698702, 5.525752, 3.601671], [2.20771, 4.630972, 5.754256], [5.156196, 8.042876, 3.582945], [3.642625, 7.261619, 5.850963], [5.138173, 2.997478, 3.564639], [5.21749, 9.739029, 5.813994], [6.62869, 5.48615, 3.56735], [5.179467, 4.722413, 5.866973], [8.036574, 8.055359, 3.603556], [6.558777, 7.124121, 5.853803], [1.253891, 5.936516, 19.809454], [6.923754, 8.243779, 17.49686], [4.013563, 4.925496, 19.729508], [2.294603, 4.667312, 17.449947], [0.886432, 8.868243, 19.750112], [6.481395, 11.224449, 17.475575], [3.475782, 7.8409, 19.722751], [1.823768, 7.534195, 17.475331], [6.205126, 6.63781, 19.731234], [4.571184, 6.503493, 17.448182], [3.101044, 10.775003, 19.696259], [-0.044103, 2.820539, 17.461399], [5.838772, 9.609813, 19.639212], [4.128646, 9.376965, 17.468965], [1.22251, 5.978141, 15.138176], [6.866091, 8.292987, 12.861748], [3.940383, 4.895534, 15.130098], [2.253864, 4.652517, 12.821951], [8.136343, 11.427099, 15.134654], [6.44544, 11.179626, 12.860884], [3.507712, 7.803754, 15.142506], [1.842112, 7.558493, 12.849332], [6.245084, 6.710638, 15.144291], [4.569158, 6.462733, 12.848195], [1.638165, 3.093838, 15.127875], [-0.049945, 2.835549, 12.856739], [5.835677, 9.606497, 15.163747], [4.144868, 9.369767, 12.858553], [1.183706, 6.012167, 10.509102], [6.851913, 8.349497, 8.254548], [3.959149, 4.890251, 10.50892], [2.240995, 4.642858, 8.331589], [8.110192, 11.431204, 10.525469], [4.983011, 3.468212, 8.260495], [3.522966, 7.77499, 10.541892], [1.878135, 7.608741, 8.270551], [6.254861, 6.729147, 10.544097], [4.609224, 6.426838, 8.250351], [1.599445, 3.035345, 10.503111], [7.189161, 5.395547, 8.25567], [5.780407, 9.614128, 10.537613], [4.068361, 9.329959, 8.225566]]}}], "run_times": ["r²SCAN lattice constants in the DFT code (2 atoms): 86 s on 16 vCPUs (Intel Xeon).", "r²SCAN equation of state in the DFT code (2 atoms): 23 s on 16 vCPUs (Intel Xeon).", "vibrations with the learned potential PET-MAD (96 atoms): 45 s on 16 vCPUs (AMD EPYC).", "search for sites, and vibrations, with the learned potential PET-MAD, 4 runs (84 to 112 atoms): 103 to 439 s each on 16 vCPUs (AMD EPYC).", "r²SCAN relaxation, 14 runs (84 to 112 atoms): 31 to 1,076 s each on 16 vCPUs (AMD EPYC, Intel Xeon).", "search for the boundary's structure with the learned potential PET-MAD, 3 runs (84 to 112 atoms): 113 to 236 s each on 16 vCPUs (AMD EPYC, Intel Xeon)."]}